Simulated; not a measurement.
{"material": "Zr in Ru at 850 K", "family": "solutes at the grain boundaries of liners, plugs and other chip metals", "design": {"metal": "Ru", "solute": "Zr", "kelvin": 850}, "subject": "A solute's segregation to high-angle grain boundaries of a metal", "method": "The DFT code: r²SCAN with PAW at 420 eV and Gaussian smearing of 0.2 eV, extrapolated to none, with spin where the host is Co, and a starting spin on solutes that may keep one. One solute lies in a crystal of 96 to 128 atoms, or at one of three high-angle boundaries in a periodic bicrystal of 80 to 112. The learned potential PET-OMat (or PET-MAD, for Ti, and for O and F in Co, Mo and W) picks up to four sites at each, and DFT relaxes them. The boundaries' widths, the harmonic vibrations and the thermal expansion come from such a potential. White and Coghlan's isotherm combines the sites. Each energy is corrected, from DFT's stress, for the strain that the cell would release if the grain could swell or the boundary widen. The boundary's stiffness is the potential's.", "check_against_measurements": {"summary": "No usable free energy of one solute was found measured in any of these metals, so the checks are on others. On fourteen pairs in Cu, Ni, Al, Pt and Nb, the change between two solutes was 0.28 eV off, against 0.46 for predicting no change, and on ten in Fe it was 0.55 against 0.35, mostly since P and S were 1.1 and 0.7 eV too strong, with nearly every large change in the right direction. The measured values were about 0.6 of ours, so the error grows with the strength. Four pairs in hcp metals were checked, which is too few for a verdict. Ca and Y in Mg (−0.37 and −0.25 eV) were near the −0.32 and −0.27 that we derived from single boundaries' profiles (Mouhib 2024, whose own value from the peak is about −0.16, and Robson 2016). Co and Cr in Zr were too strong by 1.2 and 0.5 eV, against tracer diffusion's −0.07 and 0 (Corvalán Moya 2007), and the cause is unchecked. In an as-grown Ru film, which needn't be at equilibrium, one impurity that segregates in our calculation wasn't enriched at the boundaries (Wang and co-workers). Nothing checks the deepest site or the added volume, and the clean boundaries' energies, which the reports print, failed a check against hot metals, by threefold in W and Mo.", "properties": {"free energy of segregation to the boundaries": {"bar": "unchecked", "least_change_taken_as_resolved": "0.7 eV"}}, "failed": {"a clean boundary's energy": "an error in a change of 0.60 in the logarithm, against a bar of 0.30 and 0.50 for predicting no change"}}, "limits": "Three ordered boundaries stand for a polycrystal's. The sites fill independently, so solutes neither attract nor repel one another, beyond their own images 5 to 10 Å away. Whether the solute would dissolve or precipitate isn't tested. A site is set aside if the boundary rebuilds around it and stays so without the solute. In the small cell one grain can slide about 1 Å towards a solute. Such sites are kept, and their number is rough. A solute with no preference comes out near −0.05 eV, since the sites that are counted can make several monolayers. The boundaries in Ti, hcp Co and Au include twins or other boundaries of low energy, since some that are more general rebuild in the potential. r²SCAN in the DFT code gives hcp Co a fault of −75 mJ/m², against a measured 27 (Korner 1983), and magnetises Pd, which is held nonmagnetic here. The causes are unchecked. A solute with spin starts from one state in each cell, and no lower one is sought. In test cells of non-magnetic metals, of which only Cu's had a grain boundary, other starts lowered none by more than 0.13 eV, except Co in Au (0.7 eV). At the twist boundaries of Ti and hcp Co, the k-mesh lacks some of the cell's symmetry along its long axis, which the DFT code may warn of. The effect wasn't measured.", "values": [{"property": "volume that one dissolved atom adds", "value": 6.85, "unit": "Å³"}, {"property": "free energy of segregation to the boundaries", "value": -0.585, "unit": "eV"}, {"property": "segregation energy at the deepest site that was calculated", "value": -0.97, "unit": "eV"}], "free_energy_of_segregation_eV_by_kelvin": {"400": -0.572, "500": -0.571, "600": -0.573, "700": -0.577, "800": -0.582, "900": -0.588}, "report": "Ru is hcp here, with a = 2.704 Å, c = 4.262 Å and a bulk modulus of 339 GPa.\nIn the grain, Zr (in place of one Ru, 12 neighbours at 2.71–2.76 Å and the next at 3.77) changes the volume by +6.85 Å³, or +51% of one Ru atom's. The learned potential PET-OMat relaxed that cell, and r²SCAN relaxed it further.\nThe energy to move one Zr from the grain to each site, without vibrations, so that a negative one attracts it. The learned potential PET-OMat picked and first relaxed these sites, and r²SCAN in the DFT code relaxed them further wherever its forces asked for that. A site's number names a place in that clean boundary, and is the same for every solute in this metal. Its count can take in other sites that are nearly alike.\n  Σ7(21-30) tilt, clean 1.90 J/m² at 0 K:\n    -0.97 eV, counted as 6.6 sites/nm² (in place of one Ru, 0.3 Å from site 2, 10 neighbours at 2.61–2.99 Å and the next at 3.28)\n    -0.40 eV, counted as 6.6 sites/nm² (in place of one Ru, 0.2 Å from site 3, 12 neighbours at 2.45–3.37 Å and the next at 3.65)\n    -0.27 eV, counted as 6.6 sites/nm² (in place of one Ru, 0.2 Å from site 6, 12 neighbours at 2.59–3.01 Å and the next at 3.61)\n  (11-22) twin, clean 0.77 J/m² at 0 K:\n    -0.46 eV, counted as 8.5 sites/nm² (in place of one Ru, 0.1 Å from site 3, with like sites only 2.65 Å apart, 12 neighbours at 2.69–2.81 Å and the next at 3.71)\n    -0.18 eV, counted as 16.9 sites/nm² (in place of one Ru, 0.1 Å from site 1, with like sites only 2.50 Å apart, 11 neighbours at 2.55–2.83 Å and the next at 3.55)\n    -0.06 eV, counted as 16.9 sites/nm² (in place of one Ru, 0.0 Å from site 2, with like sites only 2.65 Å apart, 12 neighbours at 2.68–2.80 Å and the next at 3.71)\n  Σ7(0001) twist, clean 1.19 J/m² at 0 K:\n    -0.62 eV, counted as 15.8 sites/nm² (in place of one Ru, with the grains slid, 13 neighbours at 2.51–3.34 Å and the next at 3.76)\n    -0.61 eV, counted as 4.5 sites/nm² (in place of one Ru, 0.1 Å from site 4, 13 neighbours at 2.63–3.23 Å and the next at 3.80)\n    -0.57 eV, counted as 2.3 sites/nm² (in place of one Ru, 0.2 Å from site 9, 13 neighbours at 2.51–3.34 Å and the next at 3.72)\n    Sites set aside, since the metal stayed rebuilt in the potential once the solute was gone: 2.\nTo the three boundaries together, at 850 K and a quarter of a monolayer, the free energy of segregation is -0.59 eV. It would be -0.62 without the vibrations and thermal expansion, which are the learned potential's, on the structures that it relaxed.", "cells": [{"cell": "clean grain", "k_mesh": [5, 5, 5], "energy_eV": -565507.420461315, "stress_GPa": [[-0.1759, 0.0, -0.0], [0.0, -0.1759, -0.0], [-0.0, -0.0, -0.1115]], "total_site_moment_bohr_magnetons": 0.0, "start_made_by": "the ideal lattice", "start_angstrom": {"symbols": ["Ru", "Ru", "Ru", "Ru", "Ru", "Ru", "Ru", "Ru", "Ru", "Ru", "Ru", "Ru", "Ru", "Ru", "Ru", "Ru", "Ru", "Ru", "Ru", "Ru", "Ru", "Ru", "Ru", "Ru", "Ru", "Ru", "Ru", "Ru", "Ru", "Ru", "Ru", "Ru", "Ru", "Ru", "Ru", "Ru", "Ru", "Ru", "Ru", "Ru", "Ru", "Ru", "Ru", "Ru", "Ru", "Ru", "Ru", "Ru", "Ru", "Ru", "Ru", "Ru", "Ru", "Ru", "Ru", "Ru", "Ru", "Ru", "Ru", "Ru", "Ru", "Ru", "Ru", "Ru", "Ru", "Ru", "Ru", "Ru", "Ru", "Ru", "Ru", "Ru", "Ru", "Ru", "Ru", "Ru", "Ru", "Ru", "Ru", "Ru", "Ru", "Ru", "Ru", "Ru", "Ru", "Ru", "Ru", "Ru", "Ru", "Ru", "Ru", "Ru", "Ru", "Ru", "Ru", "Ru"], "cell": [[10.8148, 0.0, 0.0], [-5.4074, 9.365892, 0.0], [0.0, 0.0, 12.7848]], "positions": [[0.0, 0.0, 0.0], [0.0, 1.560982, 2.1308], [0.0, 0.0, 4.2616], [0.0, 1.560982, 6.3924], [0.0, 0.0, 8.5232], [0.0, 1.560982, 10.654], [-1.35185, 2.341473, 0.0], [-1.35185, 3.902455, 2.1308], [-1.35185, 2.341473, 4.2616], [-1.35185, 3.902455, 6.3924], [-1.35185, 2.341473, 8.5232], [-1.35185, 3.902455, 10.654], [-2.7037, 4.682946, 0.0], [-2.7037, 6.243928, 2.1308], [-2.7037, 4.682946, 4.2616], [-2.7037, 6.243928, 6.3924], [-2.7037, 4.682946, 8.5232], [-2.7037, 6.243928, 10.654], [-4.05555, 7.024419, 0.0], [-4.05555, 8.585401, 2.1308], [-4.05555, 7.024419, 4.2616], [-4.05555, 8.585401, 6.3924], [-4.05555, 7.024419, 8.5232], [-4.05555, 8.585401, 10.654], [2.7037, 0.0, 0.0], [2.7037, 1.560982, 2.1308], [2.7037, 0.0, 4.2616], [2.7037, 1.560982, 6.3924], [2.7037, 0.0, 8.5232], [2.7037, 1.560982, 10.654], [1.35185, 2.341473, 0.0], [1.35185, 3.902455, 2.1308], [1.35185, 2.341473, 4.2616], [1.35185, 3.902455, 6.3924], [1.35185, 2.341473, 8.5232], [1.35185, 3.902455, 10.654], [0.0, 4.682946, 0.0], [0.0, 6.243928, 2.1308], [0.0, 4.682946, 4.2616], [0.0, 6.243928, 6.3924], [0.0, 4.682946, 8.5232], [0.0, 6.243928, 10.654], [-1.35185, 7.024419, 0.0], [-1.35185, 8.585401, 2.1308], [-1.35185, 7.024419, 4.2616], [-1.35185, 8.585401, 6.3924], [-1.35185, 7.024419, 8.5232], [-1.35185, 8.585401, 10.654], [5.4074, 0.0, 0.0], [5.4074, 1.560982, 2.1308], [5.4074, 0.0, 4.2616], [5.4074, 1.560982, 6.3924], [5.4074, 0.0, 8.5232], [5.4074, 1.560982, 10.654], [4.05555, 2.341473, 0.0], [4.05555, 3.902455, 2.1308], [4.05555, 2.341473, 4.2616], [4.05555, 3.902455, 6.3924], [4.05555, 2.341473, 8.5232], [4.05555, 3.902455, 10.654], [2.7037, 4.682946, 0.0], [2.7037, 6.243928, 2.1308], [2.7037, 4.682946, 4.2616], [2.7037, 6.243928, 6.3924], [2.7037, 4.682946, 8.5232], [2.7037, 6.243928, 10.654], [1.35185, 7.024419, 0.0], [1.35185, 8.585401, 2.1308], [1.35185, 7.024419, 4.2616], [1.35185, 8.585401, 6.3924], [1.35185, 7.024419, 8.5232], [1.35185, 8.585401, 10.654], [8.1111, 0.0, 0.0], [8.1111, 1.560982, 2.1308], [8.1111, 0.0, 4.2616], [8.1111, 1.560982, 6.3924], [8.1111, 0.0, 8.5232], [8.1111, 1.560982, 10.654], [6.75925, 2.341473, 0.0], [6.75925, 3.902455, 2.1308], [6.75925, 2.341473, 4.2616], [6.75925, 3.902455, 6.3924], [6.75925, 2.341473, 8.5232], [6.75925, 3.902455, 10.654], [5.4074, 4.682946, 0.0], [5.4074, 6.243928, 2.1308], [5.4074, 4.682946, 4.2616], [5.4074, 6.243928, 6.3924], [5.4074, 4.682946, 8.5232], [5.4074, 6.243928, 10.654], [4.05555, 7.024419, 0.0], [4.05555, 8.585401, 2.1308], [4.05555, 7.024419, 4.2616], [4.05555, 8.585401, 6.3924], [4.05555, 7.024419, 8.5232], [4.05555, 8.585401, 10.654]]}, "relaxed_by_dft_angstrom": {"symbols": ["Ru", "Ru", "Ru", "Ru", "Ru", "Ru", "Ru", "Ru", "Ru", "Ru", "Ru", "Ru", "Ru", "Ru", "Ru", "Ru", "Ru", "Ru", "Ru", "Ru", "Ru", "Ru", "Ru", "Ru", "Ru", "Ru", "Ru", "Ru", "Ru", "Ru", "Ru", "Ru", "Ru", "Ru", "Ru", "Ru", "Ru", "Ru", "Ru", "Ru", "Ru", "Ru", "Ru", "Ru", "Ru", "Ru", "Ru", "Ru", "Ru", "Ru", "Ru", "Ru", "Ru", "Ru", "Ru", "Ru", "Ru", "Ru", "Ru", "Ru", "Ru", "Ru", "Ru", "Ru", "Ru", "Ru", "Ru", "Ru", "Ru", "Ru", "Ru", "Ru", "Ru", "Ru", "Ru", "Ru", "Ru", "Ru", "Ru", "Ru", "Ru", "Ru", "Ru", "Ru", "Ru", "Ru", "Ru", "Ru", "Ru", "Ru", "Ru", "Ru", "Ru", "Ru", "Ru", "Ru"], "cell": [[10.8148, 0.0, 0.0], [-5.4074, 9.365892, 0.0], [0.0, 0.0, 12.7848]], "positions": [[-0.0, -0.0, -0.0], [0.0, 1.560982, 2.1308], [-0.0, -0.0, 4.2616], [0.0, 1.560982, 6.3924], [-0.0, -0.0, 8.5232], [0.0, 1.560982, 10.654], [-1.35185, 2.341473, -0.0], [-1.35185, 3.902455, 2.1308], [-1.35185, 2.341473, 4.2616], [-1.35185, 3.902455, 6.3924], [-1.35185, 2.341473, 8.5232], [-1.35185, 3.902455, 10.654], [-2.7037, 4.682946, -0.0], [-2.7037, 6.243928, 2.1308], [-2.7037, 4.682946, 4.2616], [-2.7037, 6.243928, 6.3924], [-2.7037, 4.682946, 8.5232], [-2.7037, 6.243928, 10.654], [-4.05555, 7.024419, -0.0], [-4.05555, 8.585401, 2.1308], [-4.05555, 7.024419, 4.2616], [-4.05555, 8.585401, 6.3924], [-4.05555, 7.024419, 8.5232], [-4.05555, 8.585401, 10.654], [2.7037, -0.0, -0.0], [2.7037, 1.560982, 2.1308], [2.7037, -0.0, 4.2616], [2.7037, 1.560982, 6.3924], [2.7037, -0.0, 8.5232], [2.7037, 1.560982, 10.654], [1.35185, 2.341473, -0.0], [1.35185, 3.902455, 2.1308], [1.35185, 2.341473, 4.2616], [1.35185, 3.902455, 6.3924], [1.35185, 2.341473, 8.5232], [1.35185, 3.902455, 10.654], [-0.0, 4.682946, -0.0], [0.0, 6.243928, 2.1308], [-0.0, 4.682946, 4.2616], [0.0, 6.243928, 6.3924], [-0.0, 4.682946, 8.5232], [0.0, 6.243928, 10.654], [-1.35185, 7.024419, -0.0], [-1.35185, 8.585401, 2.1308], [-1.35185, 7.024419, 4.2616], [-1.35185, 8.585401, 6.3924], [-1.35185, 7.024419, 8.5232], [-1.35185, 8.585401, 10.654], [5.4074, -0.0, -0.0], [5.4074, 1.560982, 2.1308], [5.4074, -0.0, 4.2616], [5.4074, 1.560982, 6.3924], [5.4074, -0.0, 8.5232], [5.4074, 1.560982, 10.654], [4.05555, 2.341473, -0.0], [4.05555, 3.902455, 2.1308], [4.05555, 2.341473, 4.2616], [4.05555, 3.902455, 6.3924], [4.05555, 2.341473, 8.5232], [4.05555, 3.902455, 10.654], [2.7037, 4.682946, -0.0], [2.7037, 6.243928, 2.1308], [2.7037, 4.682946, 4.2616], [2.7037, 6.243928, 6.3924], [2.7037, 4.682946, 8.5232], [2.7037, 6.243928, 10.654], [1.35185, 7.024419, -0.0], [1.35185, 8.585401, 2.1308], [1.35185, 7.024419, 4.2616], [1.35185, 8.585401, 6.3924], [1.35185, 7.024419, 8.5232], [1.35185, 8.585401, 10.654], [8.1111, -0.0, -0.0], [8.1111, 1.560982, 2.1308], [8.1111, -0.0, 4.2616], [8.1111, 1.560982, 6.3924], [8.1111, -0.0, 8.5232], [8.1111, 1.560982, 10.654], [6.75925, 2.341473, -0.0], [6.75925, 3.902455, 2.1308], [6.75925, 2.341473, 4.2616], [6.75925, 3.902455, 6.3924], [6.75925, 2.341473, 8.5232], [6.75925, 3.902455, 10.654], [5.4074, 4.682946, -0.0], [5.4074, 6.243928, 2.1308], [5.4074, 4.682946, 4.2616], [5.4074, 6.243928, 6.3924], [5.4074, 4.682946, 8.5232], [5.4074, 6.243928, 10.654], [4.05555, 7.024419, -0.0], [4.05555, 8.585401, 2.1308], [4.05555, 7.024419, 4.2616], [4.05555, 8.585401, 6.3924], [4.05555, 7.024419, 8.5232], [4.05555, 8.585401, 10.654]]}}, {"cell": "grain with one Zr", "site": "in place of one Ru, 12 neighbours at 2.71–2.76 Å and the next at 3.77", "energy_from_the_grain_eV": 0.0, "k_mesh": [5, 5, 5], "energy_eV": -563812.1434124039, "stress_GPa": [[-1.8194, -0.0, -0.0], [-0.0, -1.8194, -0.0], [-0.0, -0.0, -2.2025]], "total_site_moment_bohr_magnetons": 0.0, "start_made_by": "relaxation in the learned potential PET-OMat", "start_angstrom": {"symbols": ["Zr", "Ru", "Ru", "Ru", "Ru", "Ru", "Ru", "Ru", "Ru", "Ru", "Ru", "Ru", "Ru", "Ru", "Ru", "Ru", "Ru", "Ru", "Ru", "Ru", "Ru", "Ru", "Ru", "Ru", "Ru", "Ru", "Ru", "Ru", "Ru", "Ru", "Ru", "Ru", "Ru", "Ru", "Ru", "Ru", "Ru", "Ru", "Ru", "Ru", "Ru", "Ru", "Ru", "Ru", "Ru", "Ru", "Ru", "Ru", "Ru", "Ru", "Ru", "Ru", "Ru", "Ru", "Ru", "Ru", "Ru", "Ru", "Ru", "Ru", "Ru", "Ru", "Ru", "Ru", "Ru", "Ru", "Ru", "Ru", "Ru", "Ru", "Ru", "Ru", "Ru", "Ru", "Ru", "Ru", "Ru", "Ru", "Ru", "Ru", "Ru", "Ru", "Ru", "Ru", "Ru", "Ru", "Ru", "Ru", "Ru", "Ru", "Ru", "Ru", "Ru", "Ru", "Ru", "Ru"], "cell": [[10.8148, 0.0, 0.0], [-5.4074, 9.365892, 0.0], [0.0, 0.0, 12.7848]], "positions": [[0.000944, 0.003896, 0.004883], [0.000944, 1.604957, 2.190144], [0.000944, 0.003896, 4.255532], [0.000944, 1.560442, 6.397283], [0.000944, 0.003896, 8.539034], [0.000944, 1.604957, 10.604422], [-1.387565, 2.393778, 0.004883], [-1.352461, 3.910017, 2.148155], [-1.361684, 2.349404, 4.283693], [-1.351256, 3.911121, 6.397283], [-1.361684, 2.349404, 8.510873], [-1.352461, 3.910017, 10.646411], [-2.695858, 4.690825, 0.004883], [-2.700359, 6.244645, 2.148155], [-2.704199, 4.686009, 4.26954], [-2.6988, 6.245136, 6.397283], [-2.704199, 4.686009, 8.525026], [-2.700359, 6.244645, 10.646411], [-4.031012, 6.972363, 0.004883], [-4.019896, 8.569258, 2.190144], [-4.056501, 7.016964, 4.283693], [-4.058448, 8.591515, 6.397283], [-4.056501, 7.016964, 8.510873], [-4.019896, 8.569258, 10.604422], [2.764897, 0.01144, 0.004883], [2.69838, 1.561262, 2.134546], [2.713527, 0.011213, 4.283693], [2.706454, 1.565923, 6.397283], [2.713527, 0.011213, 8.510873], [2.69838, 1.561262, 10.66002], [1.389453, 2.393778, 0.004883], [1.354349, 3.910017, 2.148155], [1.363572, 2.349404, 4.283693], [1.353144, 3.911121, 6.397283], [1.363572, 2.349404, 8.510873], [1.354349, 3.910017, 10.646411], [0.000944, 4.680547, 0.004883], [0.000944, 6.247824, 2.135087], [0.000944, 4.689783, 4.269192], [0.000944, 6.247824, 6.397283], [0.000944, 4.689783, 8.525374], [0.000944, 6.247824, 10.659479], [-1.356357, 7.031463, 0.004883], [-1.346954, 8.588812, 2.148155], [-1.348359, 7.026845, 4.269192], [-1.3466, 8.587215, 6.397283], [-1.348359, 7.026845, 8.525374], [-1.346954, 8.588812, 10.646411], [5.408344, -0.004069, 0.004883], [5.408344, 1.564509, 2.137061], [5.408344, 0.005562, 4.26954], [5.408344, 1.567651, 6.397283], [5.408344, 0.005562, 8.525026], [5.408344, 1.564509, 10.657505], [4.055901, 2.345027, 0.004883], [4.056174, 3.906536, 2.137061], [4.05576, 2.344945, 4.265], [4.058896, 3.904965, 6.397283], [4.05576, 2.344945, 8.529566], [4.056174, 3.906536, 10.657505], [2.697746, 4.690825, 0.004883], [2.702248, 6.244645, 2.148155], [2.706087, 4.686009, 4.26954], [2.700688, 6.245136, 6.397283], [2.706087, 4.686009, 8.525026], [2.702248, 6.244645, 10.646411], [1.358246, 7.031463, 0.004883], [1.348842, 8.588812, 2.148155], [1.350248, 7.026845, 4.269192], [1.348488, 8.587215, 6.397283], [1.350248, 7.026845, 8.525374], [1.348842, 8.588812, 10.646411], [8.051791, 0.01144, 0.004883], [8.118308, 1.561262, 2.134546], [8.103162, 0.011213, 4.283693], [8.110234, 1.565923, 6.397283], [8.103162, 0.011213, 8.510873], [8.118308, 1.561262, 10.66002], [6.760787, 2.345027, 0.004883], [6.760514, 3.906536, 2.137061], [6.760928, 2.344945, 4.265], [6.757793, 3.904965, 6.397283], [6.760928, 2.344945, 8.529566], [6.760514, 3.906536, 10.657505], [5.408344, 4.687527, 0.004883], [5.408344, 6.255057, 2.134546], [5.408344, 4.68769, 4.265], [5.408344, 6.245735, 6.397283], [5.408344, 4.68769, 8.529566], [5.408344, 6.255057, 10.66002], [4.032901, 6.972363, 0.004883], [4.021785, 8.569258, 2.190144], [4.058389, 7.016964, 4.283693], [4.060336, 8.591515, 6.397283], [4.058389, 7.016964, 8.510873], [4.021785, 8.569258, 10.604422]]}, "relaxed_by_dft_angstrom": {"symbols": ["Zr", "Ru", "Ru", "Ru", "Ru", "Ru", "Ru", "Ru", "Ru", "Ru", "Ru", "Ru", "Ru", "Ru", "Ru", "Ru", "Ru", "Ru", "Ru", "Ru", "Ru", "Ru", "Ru", "Ru", "Ru", "Ru", "Ru", "Ru", "Ru", "Ru", "Ru", "Ru", "Ru", "Ru", "Ru", "Ru", "Ru", "Ru", "Ru", "Ru", "Ru", "Ru", "Ru", "Ru", "Ru", "Ru", "Ru", "Ru", "Ru", "Ru", "Ru", "Ru", "Ru", "Ru", "Ru", "Ru", "Ru", "Ru", "Ru", "Ru", "Ru", "Ru", "Ru", "Ru", "Ru", "Ru", "Ru", "Ru", "Ru", "Ru", "Ru", "Ru", "Ru", "Ru", "Ru", "Ru", "Ru", "Ru", "Ru", "Ru", "Ru", "Ru", "Ru", "Ru", "Ru", "Ru", "Ru", "Ru", "Ru", "Ru", "Ru", "Ru", "Ru", "Ru", "Ru", "Ru"], "cell": [[10.8148, 0.0, 0.0], [-5.4074, 9.365892, 0.0], [0.0, 0.0, 12.7848]], "positions": [[0.000944, 0.003896, 0.004883], [0.000944, 1.60446, 2.191413], [0.000944, 0.003896, 4.262446], [0.000944, 1.565823, 6.397283], [0.000944, 0.003896, 8.53212], [0.000944, 1.60446, 10.603153], [-1.387154, 2.393914, 0.004883], [-1.352134, 3.907385, 2.148252], [-1.365135, 2.348778, 4.282956], [-1.35138, 3.912337, 6.397283], [-1.365135, 2.348778, 8.51161], [-1.352134, 3.907385, 10.646314], [-2.695191, 4.69121, 0.004883], [-2.702475, 6.246244, 2.148252], [-2.705019, 4.685535, 4.270794], [-2.697809, 6.244421, 6.397283], [-2.705019, 4.685535, 8.523772], [-2.702475, 6.246244, 10.646314], [-4.03069, 6.972651, 0.004883], [-4.020327, 8.569506, 2.191413], [-4.058768, 7.014288, 4.282956], [-4.053788, 8.588825, 6.397283], [-4.058768, 7.014288, 8.51161], [-4.020327, 8.569506, 10.603153], [2.764809, 0.011016, 0.004883], [2.695611, 1.559663, 2.134553], [2.714711, 0.014515, 4.282956], [2.706059, 1.565695, 6.397283], [2.714711, 0.014515, 8.51161], [2.695611, 1.559663, 10.660013], [1.389043, 2.393914, 0.004883], [1.354022, 3.907385, 2.148252], [1.367024, 2.348778, 4.282956], [1.353268, 3.912337, 6.397283], [1.367024, 2.348778, 8.51161], [1.354022, 3.907385, 10.646314], [0.000944, 4.678498, 0.004883], [0.000944, 6.247824, 2.136556], [0.000944, 4.689363, 4.267875], [0.000944, 6.247824, 6.397283], [0.000944, 4.689363, 8.526691], [0.000944, 6.247824, 10.65801], [-1.358132, 7.032487, 0.004883], [-1.349397, 8.589844, 2.148252], [-1.348723, 7.027055, 4.267875], [-1.345485, 8.586715, 6.397283], [-1.348723, 7.027055, 8.526691], [-1.349397, 8.589844, 10.646314], [5.408344, -0.004839, 0.004883], [5.408344, 1.564731, 2.13621], [5.408344, 0.00651, 4.270794], [5.408344, 1.567, 6.397283], [5.408344, 0.00651, 8.523772], [5.408344, 1.564731, 10.658356], [4.050572, 2.34195, 0.004883], [4.056366, 3.906425, 2.13621], [4.055879, 2.345014, 4.26414], [4.058332, 3.90529, 6.397283], [4.055879, 2.345014, 8.530426], [4.056366, 3.906425, 10.658356], [2.697079, 4.69121, 0.004883], [2.704363, 6.246244, 2.148252], [2.706908, 4.685535, 4.270794], [2.699697, 6.244421, 6.397283], [2.706908, 4.685535, 8.523772], [2.704363, 6.246244, 10.646314], [1.36002, 7.032487, 0.004883], [1.351285, 8.589844, 2.148252], [1.350611, 7.027055, 4.267875], [1.347373, 8.586715, 6.397283], [1.350611, 7.027055, 8.526691], [1.351285, 8.589844, 10.646314], [8.051879, 0.011016, 0.004883], [8.121078, 1.559663, 2.134553], [8.101977, 0.014515, 4.282956], [8.110629, 1.565695, 6.397283], [8.101977, 0.014515, 8.51161], [8.121078, 1.559663, 10.660013], [6.766116, 2.34195, 0.004883], [6.760322, 3.906425, 2.13621], [6.760809, 2.345014, 4.26414], [6.758357, 3.90529, 6.397283], [6.760809, 2.345014, 8.530426], [6.760322, 3.906425, 10.658356], [5.408344, 4.69368, 0.004883], [5.408344, 6.258255, 2.134553], [5.408344, 4.687553, 4.26414], [5.408344, 6.24619, 6.397283], [5.408344, 4.687553, 8.530426], [5.408344, 6.258255, 10.660013], [4.032578, 6.972651, 0.004883], [4.022215, 8.569506, 2.191413], [4.060656, 7.014288, 4.282956], [4.055676, 8.588825, 6.397283], [4.060656, 7.014288, 8.51161], [4.022215, 8.569506, 10.603153]]}}, {"cell": "clean Σ7(21-30) tilt boundary", "k_mesh": [4, 5, 2], "energy_eV": -518367.3519199305, "stress_GPa": [[-1.9468, 0.0, -0.1943], [0.0, -1.3993, 0.0], [-0.1943, 0.0, 0.2941]], "total_site_moment_bohr_magnetons": 0.0, "start_made_by": "relaxation in the learned potential PET-OMat", "start_angstrom": {"symbols": ["Ru", "Ru", "Ru", "Ru", "Ru", "Ru", "Ru", "Ru", "Ru", "Ru", "Ru", "Ru", "Ru", "Ru", "Ru", "Ru", "Ru", "Ru", "Ru", "Ru", "Ru", "Ru", "Ru", "Ru", "Ru", "Ru", "Ru", "Ru", "Ru", "Ru", "Ru", "Ru", "Ru", "Ru", "Ru", "Ru", "Ru", "Ru", "Ru", "Ru", "Ru", "Ru", "Ru", "Ru", "Ru", "Ru", "Ru", "Ru", "Ru", "Ru", "Ru", "Ru", "Ru", "Ru", "Ru", "Ru", "Ru", "Ru", "Ru", "Ru", "Ru", "Ru", "Ru", "Ru", "Ru", "Ru", "Ru", "Ru", "Ru", "Ru", "Ru", "Ru", "Ru", "Ru", "Ru", "Ru", "Ru", "Ru", "Ru", "Ru", "Ru", "Ru", "Ru", "Ru", "Ru", "Ru", "Ru", "Ru"], "cell": [[8.5232, 0.0, 0.0], [0.0, 7.153318, 0.0], [1.70464, 0.0, 19.963102]], "positions": [[2.776011, 2.467743, 15.39918], [4.81435, 0.773659, 15.719902], [2.808859, 4.809463, 16.422258], [4.910156, 3.308868, 16.615351], [2.728512, 0.270566, 17.133561], [4.891483, 5.930057, 17.470215], [2.756211, 2.788362, 18.078582], [4.881137, 1.284975, 18.338855], [2.767071, 5.379304, 18.95498], [4.892705, 3.832356, 19.229319], [2.755168, 0.773532, 19.828741], [3.191268, 6.391709, 0.158224], [1.053731, 3.332886, 0.757645], [3.179365, 1.785938, 1.031984], [1.065299, 5.880266, 1.648109], [3.190225, 4.376879, 1.908382], [1.054953, 1.235184, 2.516749], [3.217925, 6.894676, 2.853404], [1.03628, 3.856374, 3.371614], [3.137577, 2.355778, 3.564706], [1.132086, 6.391582, 4.267062], [3.170425, 4.697498, 4.587784], [1.891945, 6.044402, 14.569336], [4.115206, 4.350318, 14.248614], [1.859097, 1.232805, 13.546257], [4.0194, 6.885527, 13.353165], [1.939445, 3.847225, 12.834955], [4.038073, 2.353398, 12.4983], [1.911745, 6.365021, 11.889934], [4.048419, 4.861634, 11.62966], [1.900885, 1.802645, 11.013536], [4.036851, 0.255697, 10.739197], [1.912788, 4.350191, 10.139775], [4.033648, 2.81505, 9.847189], [1.909585, 6.909545, 9.247768], [4.045551, 5.362597, 8.973429], [1.898017, 2.303607, 8.357304], [4.034691, 0.800221, 8.097031], [1.908363, 4.811843, 7.488664], [4.006992, 3.318017, 7.15201], [1.927036, 0.279715, 6.6338], [4.087339, 5.932437, 6.440707], [1.83123, 2.814923, 5.738351], [4.054491, 1.120839, 5.417629], [7.037611, 2.467743, 15.39918], [9.07595, 0.773659, 15.719902], [7.070459, 4.809463, 16.422258], [9.171756, 3.308868, 16.615351], [6.990112, 0.270566, 17.133561], [9.153083, 5.930057, 17.470215], [7.017811, 2.788362, 18.078582], [9.142737, 1.284975, 18.338855], [7.028671, 5.379304, 18.95498], [9.154305, 3.832356, 19.229319], [7.016768, 0.773532, 19.828741], [7.452868, 6.391709, 0.158224], [5.315331, 3.332886, 0.757645], [7.440965, 1.785938, 1.031984], [5.326899, 5.880266, 1.648109], [7.451825, 4.376879, 1.908382], [5.316553, 1.235184, 2.516749], [7.479525, 6.894676, 2.853404], [5.29788, 3.856374, 3.371614], [7.399177, 2.355778, 3.564706], [5.393686, 6.391582, 4.267062], [7.432025, 4.697498, 4.587784], [6.153545, 6.044402, 14.569336], [8.376806, 4.350318, 14.248614], [6.120697, 1.232805, 13.546257], [8.281, 6.885527, 13.353165], [6.201045, 3.847225, 12.834955], [8.299673, 2.353398, 12.4983], [6.173345, 6.365021, 11.889934], [8.310019, 4.861634, 11.62966], [6.162485, 1.802645, 11.013536], [8.298451, 0.255697, 10.739197], [6.174388, 4.350191, 10.139775], [8.295248, 2.81505, 9.847189], [6.171185, 6.909545, 9.247768], [8.307151, 5.362597, 8.973429], [6.159617, 2.303607, 8.357304], [8.296291, 0.800221, 8.097031], [6.169963, 4.811843, 7.488664], [8.268592, 3.318017, 7.15201], [6.188636, 0.279715, 6.6338], [8.348939, 5.932437, 6.440707], [6.09283, 2.814923, 5.738351], [8.316091, 1.120839, 5.417629]]}, "relaxed_by_dft_angstrom": {"symbols": ["Ru", "Ru", "Ru", "Ru", "Ru", "Ru", "Ru", "Ru", "Ru", "Ru", "Ru", "Ru", "Ru", "Ru", "Ru", "Ru", "Ru", "Ru", "Ru", "Ru", "Ru", "Ru", "Ru", "Ru", "Ru", "Ru", "Ru", "Ru", "Ru", "Ru", "Ru", "Ru", "Ru", "Ru", "Ru", "Ru", "Ru", "Ru", "Ru", "Ru", "Ru", "Ru", "Ru", "Ru", "Ru", "Ru", "Ru", "Ru", "Ru", "Ru", "Ru", "Ru", "Ru", "Ru", "Ru", "Ru", "Ru", "Ru", "Ru", "Ru", "Ru", "Ru", "Ru", "Ru", "Ru", "Ru", "Ru", "Ru", "Ru", "Ru", "Ru", "Ru", "Ru", "Ru", "Ru", "Ru", "Ru", "Ru", "Ru", "Ru", "Ru", "Ru", "Ru", "Ru", "Ru", "Ru", "Ru", "Ru"], "cell": [[8.5232, 0.0, 0.0], [0.0, 7.153318, 0.0], [1.70464, 0.0, 19.963102]], "positions": [[2.792939, 2.470579, 15.385663], [4.820038, 0.774963, 15.722525], [2.79721, 4.809615, 16.422747], [4.915034, 3.316141, 16.624051], [2.727698, 0.266132, 17.116726], [4.895806, 5.927528, 17.459346], [2.752251, 2.7919, 18.072593], [4.882865, 1.288611, 18.333454], [2.772863, 5.387952, 18.953972], [4.893718, 3.840813, 19.221853], [2.755332, 0.76991, 19.826138], [3.191104, 6.395331, 0.160826], [1.052719, 3.324428, 0.765111], [3.173573, 1.777289, 1.032992], [1.063571, 5.87663, 1.65351], [3.194185, 4.373341, 1.914371], [1.05063, 1.237713, 2.527618], [3.218738, 6.89911, 2.870238], [1.031402, 3.849101, 3.362913], [3.149226, 2.355627, 3.564217], [1.126398, 6.390279, 4.264439], [3.153497, 4.694662, 4.601301], [1.875017, 6.047238, 14.582852], [4.109518, 4.351622, 14.24599], [1.870746, 1.232956, 13.545768], [4.014522, 6.8928, 13.344464], [1.940258, 3.842791, 12.851789], [4.03375, 2.350869, 12.509169], [1.915705, 6.368559, 11.895922], [4.046691, 4.86527, 11.635061], [1.895093, 1.811293, 11.014543], [4.035839, 0.264154, 10.746662], [1.912624, 4.346569, 10.142377], [4.033812, 2.818672, 9.844587], [1.910598, 6.901087, 9.240302], [4.051343, 5.353948, 8.972421], [1.899745, 2.299971, 8.351903], [4.030731, 0.796682, 8.091042], [1.912686, 4.814372, 7.477795], [4.006178, 3.322451, 7.135175], [1.931914, 0.272442, 6.6425], [4.07569, 5.932286, 6.441196], [1.836918, 2.81362, 5.740974], [4.071419, 1.118003, 5.404112], [7.054539, 2.470579, 15.385663], [9.081638, 0.774963, 15.722525], [7.05881, 4.809615, 16.422747], [9.176634, 3.316141, 16.624051], [6.989298, 0.266132, 17.116726], [9.157406, 5.927528, 17.459346], [7.013851, 2.7919, 18.072593], [9.144465, 1.288611, 18.333454], [7.034463, 5.387952, 18.953972], [9.155318, 3.840813, 19.221853], [7.016932, 0.76991, 19.826138], [7.452704, 6.395331, 0.160826], [5.314319, 3.324428, 0.765111], [7.435173, 1.777289, 1.032992], [5.325171, 5.87663, 1.65351], [7.455785, 4.373341, 1.914371], [5.31223, 1.237713, 2.527618], [7.480338, 6.89911, 2.870238], [5.293002, 3.849101, 3.362913], [7.410826, 2.355627, 3.564217], [5.387998, 6.390279, 4.264439], [7.415097, 4.694662, 4.601301], [6.136617, 6.047238, 14.582852], [8.371118, 4.351622, 14.24599], [6.132346, 1.232956, 13.545768], [8.276122, 6.8928, 13.344464], [6.201858, 3.842791, 12.851789], [8.29535, 2.350869, 12.509169], [6.177305, 6.368559, 11.895922], [8.308291, 4.86527, 11.635061], [6.156693, 1.811293, 11.014543], [8.297439, 0.264154, 10.746662], [6.174224, 4.346569, 10.142377], [8.295412, 2.818672, 9.844587], [6.172198, 6.901087, 9.240302], [8.312943, 5.353948, 8.972421], [6.161345, 2.299971, 8.351903], [8.292331, 0.796682, 8.091042], [6.174286, 4.814372, 7.477795], [8.267778, 3.322451, 7.135175], [6.193514, 0.272442, 6.6425], [8.33729, 5.932286, 6.441196], [6.098518, 2.81362, 5.740974], [8.333019, 1.118003, 5.404112]]}}, {"cell": "Σ7(21-30) tilt boundary with one Zr", "site": "in place of one Ru, 0.3 Å from site 2, 10 neighbours at 2.61–2.99 Å and the next at 3.28", "energy_from_the_grain_eV": -0.97, "k_mesh": [4, 5, 2], "energy_eV": -516673.0364648129, "stress_GPa": [[-3.3927, -0.2592, 0.7113], [-0.2592, -2.6801, 0.7732], [0.7113, 0.7732, -1.9139]], "total_site_moment_bohr_magnetons": 0.0, "start_made_by": "relaxation in the learned potential PET-OMat", "start_angstrom": {"symbols": ["Ru", "Ru", "Ru", "Ru", "Ru", "Ru", "Ru", "Ru", "Ru", "Ru", "Ru", "Ru", "Ru", "Ru", "Ru", "Ru", "Ru", "Ru", "Ru", "Ru", "Ru", "Ru", "Ru", "Ru", "Ru", "Ru", "Ru", "Ru", "Ru", "Ru", "Ru", "Ru", "Ru", "Ru", "Ru", "Ru", "Ru", "Ru", "Ru", "Ru", "Ru", "Ru", "Zr", "Ru", "Ru", "Ru", "Ru", "Ru", "Ru", "Ru", "Ru", "Ru", "Ru", "Ru", "Ru", "Ru", "Ru", "Ru", "Ru", "Ru", "Ru", "Ru", "Ru", "Ru", "Ru", "Ru", "Ru", "Ru", "Ru", "Ru", "Ru", "Ru", "Ru", "Ru", "Ru", "Ru", "Ru", "Ru", "Ru", "Ru", "Ru", "Ru", "Ru", "Ru", "Ru", "Ru", "Ru", "Ru"], "cell": [[8.5232, 0.0, 0.0], [0.0, 7.153318, 0.0], [1.70464, 0.0, 19.963102]], "positions": [[2.819146, 2.486413, 15.374227], [4.842251, 0.808213, 15.729902], [2.841408, 4.837365, 16.423085], [4.951097, 3.348587, 16.612586], [2.76402, 0.300818, 17.117311], [4.939819, 5.964699, 17.44982], [2.794497, 2.829885, 18.050071], [4.929708, 1.332967, 18.325632], [2.821679, 5.433576, 18.940127], [4.946668, 3.882181, 19.20108], [2.808358, 0.81776, 19.810854], [3.246992, 6.449276, 0.143372], [1.109511, 3.370797, 0.720426], [3.23396, 1.827958, 1.023525], [1.11988, 5.95651, 1.610874], [3.256288, 4.431853, 1.867946], [1.127041, 1.299895, 2.521933], [3.270596, 6.951412, 2.87181], [1.087659, 3.944697, 3.237641], [3.284602, 2.41167, 3.55475], [1.148478, 6.445718, 4.260823], [3.201313, 4.79786, 4.548487], [1.835839, 6.031338, 14.610029], [4.097422, 4.352636, 14.244024], [1.851318, 1.20701, 13.559163], [3.980193, 6.874872, 13.369993], [1.911414, 3.81381, 12.882066], [3.998942, 2.32379, 12.538759], [1.877618, 6.338261, 11.92881], [4.006631, 4.834959, 11.659121], [1.852696, 1.780608, 11.034007], [3.992865, 0.231177, 10.777851], [1.869842, 4.306527, 10.175386], [3.98851, 2.782891, 9.86919], [1.859189, 6.852701, 9.284739], [4.009097, 5.316887, 9.016492], [1.85214, 2.248044, 8.394126], [3.961338, 0.755831, 8.110068], [1.882665, 4.806484, 7.552328], [3.96254, 3.275663, 7.146925], [1.865234, 0.190198, 6.67408], [4.045529, 5.867104, 6.46709], [1.571279, 2.739825, 5.562377], [4.03285, 1.065154, 5.405812], [7.079499, 2.48461, 15.377904], [9.104208, 0.808263, 15.729086], [7.1016, 4.836126, 16.426636], [9.211408, 3.348544, 16.61078], [7.026443, 0.298783, 17.118222], [9.199975, 5.964177, 17.448414], [7.057201, 2.827909, 18.058172], [9.188936, 1.333235, 18.325737], [7.082234, 5.430124, 18.945626], [9.202878, 3.881289, 19.200879], [7.070775, 0.816409, 19.818409], [7.50077, 6.446857, 0.14114], [5.37181, 3.365245, 0.747069], [7.496321, 1.82563, 1.031418], [5.381385, 5.934133, 1.639075], [7.50101, 4.430972, 1.861251], [5.395797, 1.27716, 2.521101], [7.534445, 6.943442, 2.854621], [5.366717, 3.906386, 3.342146], [7.515984, 2.409254, 3.577768], [5.440869, 6.43407, 4.274824], [7.480668, 4.72476, 4.557724], [6.096367, 6.031215, 14.61219], [8.355588, 4.352954, 14.246359], [6.109816, 1.207774, 13.562369], [8.241643, 6.874625, 13.373075], [6.172381, 3.810936, 12.877462], [8.262472, 2.322341, 12.546558], [6.139275, 6.335627, 11.93096], [8.270269, 4.832864, 11.661429], [6.111238, 1.778731, 11.042623], [8.252745, 0.231827, 10.784433], [6.125872, 4.305662, 10.179813], [8.246231, 2.771958, 9.88163], [6.119389, 6.863113, 9.285273], [8.257189, 5.310429, 9.020902], [6.08931, 2.235436, 8.388785], [8.247722, 0.743757, 8.125592], [6.110492, 4.775686, 7.528362], [8.160381, 3.271748, 7.236671], [6.113613, 0.200975, 6.723547], [8.304501, 5.819754, 6.487898], [6.075104, 2.808031, 5.733595], [8.126251, 0.964659, 5.439399]]}, "relaxed_by_dft_angstrom": {"symbols": ["Ru", "Ru", "Ru", "Ru", "Ru", "Ru", "Ru", "Ru", "Ru", "Ru", "Ru", "Ru", "Ru", "Ru", "Ru", "Ru", "Ru", "Ru", "Ru", "Ru", "Ru", "Ru", "Ru", "Ru", "Ru", "Ru", "Ru", "Ru", "Ru", "Ru", "Ru", "Ru", "Ru", "Ru", "Ru", "Ru", "Ru", "Ru", "Ru", "Ru", "Ru", "Ru", "Zr", "Ru", "Ru", "Ru", "Ru", "Ru", "Ru", "Ru", "Ru", "Ru", "Ru", "Ru", "Ru", "Ru", "Ru", "Ru", "Ru", "Ru", "Ru", "Ru", "Ru", "Ru", "Ru", "Ru", "Ru", "Ru", "Ru", "Ru", "Ru", "Ru", "Ru", "Ru", "Ru", "Ru", "Ru", "Ru", "Ru", "Ru", "Ru", "Ru", "Ru", "Ru", "Ru", "Ru", "Ru", "Ru"], "cell": [[8.5232, 0.0, 0.0], [0.0, 7.153318, 0.0], [1.70464, 0.0, 19.963102]], "positions": [[2.812884, 2.4832, 15.377225], [4.842415, 0.805258, 15.727401], [2.846133, 4.834356, 16.425155], [4.947247, 3.342147, 16.60956], [2.760317, 0.292359, 17.115042], [4.936297, 5.958014, 17.447048], [2.792747, 2.824765, 18.050739], [4.926862, 1.323767, 18.322494], [2.820717, 5.427401, 18.942134], [4.945037, 3.875844, 19.205292], [2.804709, 0.811061, 19.808968], [3.246186, 6.439538, 0.145565], [1.11227, 3.362538, 0.723748], [3.228342, 1.823291, 1.021083], [1.116197, 5.938557, 1.616504], [3.256375, 4.42419, 1.874922], [1.122707, 1.287112, 2.509349], [3.263719, 6.938501, 2.861812], [1.074026, 3.932416, 3.23952], [3.279018, 2.391279, 3.550389], [1.151721, 6.439441, 4.264661], [3.195841, 4.787311, 4.566523], [1.841981, 6.031092, 14.606708], [4.098346, 4.355093, 14.246125], [1.848877, 1.208805, 13.557161], [3.986776, 6.877603, 13.370487], [1.915969, 3.818549, 12.887315], [4.001612, 2.329587, 12.545396], [1.881609, 6.341083, 11.927565], [4.005089, 4.843399, 11.656347], [1.854152, 1.78857, 11.036101], [3.998315, 0.239118, 10.776721], [1.870601, 4.310961, 10.165852], [3.989896, 2.790802, 9.865877], [1.867445, 6.867716, 9.275487], [4.010465, 5.333328, 9.015843], [1.851226, 2.257278, 8.396149], [3.969373, 0.76589, 8.108638], [1.892104, 4.819264, 7.541044], [3.968436, 3.283825, 7.171485], [1.868235, 0.214316, 6.659784], [4.056061, 5.881967, 6.464392], [1.559999, 2.750335, 5.560082], [4.041104, 1.085584, 5.407626], [7.074003, 2.482026, 15.382089], [9.105949, 0.807034, 15.725408], [7.103894, 4.833205, 16.428963], [9.206416, 3.343816, 16.60896], [7.024305, 0.292115, 17.113623], [9.196322, 5.956406, 17.44346], [7.053829, 2.821883, 18.061778], [9.186976, 1.324562, 18.322697], [7.081233, 5.424489, 18.948331], [9.202238, 3.873998, 19.201975], [7.066646, 0.810535, 19.816571], [7.501733, 6.437668, 0.140861], [5.374287, 3.356434, 0.751887], [7.492247, 1.81802, 1.026016], [5.377375, 5.923399, 1.641066], [7.492612, 4.421121, 1.865879], [5.390943, 1.263475, 2.501373], [7.530157, 6.935363, 2.853197], [5.36203, 3.89824, 3.350976], [7.507952, 2.387705, 3.56762], [5.436397, 6.430783, 4.271044], [7.485492, 4.703901, 4.56983], [6.105091, 6.031831, 14.608479], [8.356357, 4.355314, 14.248311], [6.108059, 1.211764, 13.563797], [8.246742, 6.877182, 13.371589], [6.176047, 3.817728, 12.87992], [8.262972, 2.328909, 12.550237], [6.144494, 6.338798, 11.927703], [8.272513, 4.839882, 11.65794], [6.111766, 1.787078, 11.047116], [8.260821, 0.242538, 10.785514], [6.12776, 4.312659, 10.175832], [8.2493, 2.779183, 9.882253], [6.12916, 6.871917, 9.287259], [8.262338, 5.318588, 9.014081], [6.085447, 2.241674, 8.392743], [8.257481, 0.756049, 8.119785], [6.110395, 4.780001, 7.533747], [8.165883, 3.280129, 7.249436], [6.11269, 0.217865, 6.720378], [8.309795, 5.830879, 6.488405], [6.073057, 2.827209, 5.743583], [8.108261, 0.97349, 5.446616]]}}, {"cell": "Σ7(21-30) tilt boundary with one Zr", "site": "in place of one Ru, 0.2 Å from site 3, 12 neighbours at 2.45–3.37 Å and the next at 3.65", "energy_from_the_grain_eV": -0.399, "k_mesh": [4, 5, 2], "energy_eV": -516672.4545405939, "stress_GPa": [[-3.6422, -0.0933, -0.7815], [-0.0933, -2.6986, 0.0886], [-0.7815, 0.0886, -2.1673]], "total_site_moment_bohr_magnetons": 0.0, "start_made_by": "relaxation in the learned potential PET-OMat", "start_angstrom": {"symbols": ["Ru", "Ru", "Ru", "Ru", "Ru", "Ru", "Ru", "Ru", "Ru", "Ru", "Ru", "Ru", "Ru", "Ru", "Ru", "Ru", "Ru", "Ru", "Ru", "Ru", "Ru", "Ru", "Ru", "Ru", "Ru", "Ru", "Ru", "Ru", "Ru", "Ru", "Ru", "Ru", "Ru", "Ru", "Ru", "Ru", "Ru", "Ru", "Ru", "Ru", "Ru", "Ru", "Ru", "Ru", "Ru", "Ru", "Ru", "Ru", "Ru", "Ru", "Ru", "Ru", "Ru", "Ru", "Ru", "Ru", "Ru", "Ru", "Ru", "Ru", "Ru", "Ru", "Ru", "Ru", "Ru", "Zr", "Ru", "Ru", "Ru", "Ru", "Ru", "Ru", "Ru", "Ru", "Ru", "Ru", "Ru", "Ru", "Ru", "Ru", "Ru", "Ru", "Ru", "Ru", "Ru", "Ru", "Ru", "Ru"], "cell": [[8.5232, 0.0, 0.0], [0.0, 7.153318, 0.0], [1.70464, 0.0, 19.963102]], "positions": [[2.783314, 2.479002, 15.387272], [4.80607, 0.781573, 15.712712], [2.781361, 4.80491, 16.422924], [4.899941, 3.312744, 16.619614], [2.709188, 0.266606, 17.102672], [4.876569, 5.928889, 17.438725], [2.730332, 2.785841, 18.063831], [4.858199, 1.283346, 18.320826], [2.745655, 5.390603, 18.939148], [4.86589, 3.845931, 19.200429], [2.727056, 0.765469, 19.806945], [3.159757, 6.385876, 0.149034], [1.027698, 3.325672, 0.743851], [3.138687, 1.782721, 1.004471], [1.016792, 5.858502, 1.649777], [3.15513, 4.363685, 1.89277], [1.018515, 1.250428, 2.498122], [3.165256, 6.898504, 2.783364], [1.016011, 3.834195, 3.352669], [3.115291, 2.330406, 3.577363], [1.147736, 6.427701, 4.255816], [3.137105, 4.699218, 4.577893], [1.887471, 6.056505, 14.592621], [4.123422, 4.356661, 14.263617], [1.890647, 1.231032, 13.554698], [4.031367, 6.892391, 13.355907], [1.962167, 3.843652, 12.879744], [4.05484, 2.352766, 12.531258], [1.941649, 6.367723, 11.913432], [4.072186, 4.862767, 11.658132], [1.924975, 1.812071, 11.037291], [4.067386, 0.263039, 10.76621], [1.949793, 4.343846, 10.177417], [4.068101, 2.817265, 9.869629], [1.942568, 6.902591, 9.268175], [4.085217, 5.357829, 9.003275], [1.946172, 2.303649, 8.384965], [4.073928, 0.791343, 8.121562], [1.973995, 4.806261, 7.538777], [4.05243, 3.325229, 7.154654], [1.988416, 0.309028, 6.674458], [4.095378, 5.930391, 6.436162], [1.835852, 2.846985, 5.776588], [4.068953, 1.168716, 5.447733], [7.047363, 2.477262, 15.385041], [9.07166, 0.782776, 15.71425], [7.041708, 4.804147, 16.421916], [9.162776, 3.315685, 16.624858], [6.969413, 0.266274, 17.097429], [9.138712, 5.930232, 17.436482], [6.989347, 2.784851, 18.059944], [9.120567, 1.283736, 18.317405], [7.008306, 5.389659, 18.934054], [9.130244, 3.840556, 19.21024], [6.986643, 0.767405, 19.801377], [7.422118, 6.388936, 0.144258], [5.277295, 3.329763, 0.731689], [7.405578, 1.787744, 0.998068], [5.296877, 5.853754, 1.649032], [7.424169, 4.351203, 1.876104], [5.264355, 1.254105, 2.466657], [7.436655, 6.944419, 2.798424], [5.233625, 3.825225, 3.323143], [7.360216, 2.29582, 3.564253], [5.25173, 6.465835, 4.205747], [7.314925, 4.874236, 4.695688], [6.147116, 6.056883, 14.59154], [8.383663, 4.358472, 14.266384], [6.149024, 1.231485, 13.553664], [8.293041, 6.893002, 13.359181], [6.22178, 3.843748, 12.873782], [8.317937, 2.352964, 12.536702], [6.202016, 6.366507, 11.914382], [8.336525, 4.863406, 11.665547], [6.183328, 1.809853, 11.038222], [8.325794, 0.267366, 10.774933], [6.199995, 4.339024, 10.180073], [8.325116, 2.819805, 9.881507], [6.205339, 6.890958, 9.260149], [8.341508, 5.338994, 9.033453], [6.193486, 2.290089, 8.381322], [8.324766, 0.815163, 8.127717], [6.204603, 4.813673, 7.517656], [8.303637, 3.32844, 7.214007], [6.224831, 0.235711, 6.653387], [8.460032, 5.976552, 6.566561], [6.15965, 2.730798, 5.747488], [8.372986, 1.123282, 5.435396]]}, "relaxed_by_dft_angstrom": {"symbols": ["Ru", "Ru", "Ru", "Ru", "Ru", "Ru", "Ru", "Ru", "Ru", "Ru", "Ru", "Ru", "Ru", "Ru", "Ru", "Ru", "Ru", "Ru", "Ru", "Ru", "Ru", "Ru", "Ru", "Ru", "Ru", "Ru", "Ru", "Ru", "Ru", "Ru", "Ru", "Ru", "Ru", "Ru", "Ru", "Ru", "Ru", "Ru", "Ru", "Ru", "Ru", "Ru", "Ru", "Ru", "Ru", "Ru", "Ru", "Ru", "Ru", "Ru", "Ru", "Ru", "Ru", "Ru", "Ru", "Ru", "Ru", "Ru", "Ru", "Ru", "Ru", "Ru", "Ru", "Ru", "Ru", "Zr", "Ru", "Ru", "Ru", "Ru", "Ru", "Ru", "Ru", "Ru", "Ru", "Ru", "Ru", "Ru", "Ru", "Ru", "Ru", "Ru", "Ru", "Ru", "Ru", "Ru", "Ru", "Ru"], "cell": [[8.5232, 0.0, 0.0], [0.0, 7.153318, 0.0], [1.70464, 0.0, 19.963102]], "positions": [[2.780525, 2.478441, 15.390963], [4.806549, 0.783944, 15.712314], [2.785252, 4.80513, 16.425066], [4.901223, 3.312759, 16.617113], [2.712958, 0.269754, 17.101979], [4.880024, 5.931276, 17.433419], [2.733063, 2.78596, 18.067923], [4.863735, 1.287101, 18.318379], [2.752151, 5.393169, 18.939262], [4.86959, 3.850072, 19.198152], [2.731966, 0.766471, 19.806281], [3.165347, 6.389601, 0.144209], [1.030135, 3.328819, 0.742556], [3.13989, 1.791005, 1.005194], [1.022728, 5.85702, 1.648058], [3.163474, 4.370229, 1.885371], [1.019813, 1.250887, 2.500448], [3.167555, 6.905375, 2.764689], [1.030165, 3.834619, 3.351182], [3.123102, 2.334741, 3.582362], [1.155383, 6.436689, 4.255085], [3.147701, 4.707519, 4.570076], [1.88668, 6.051085, 14.592608], [4.123525, 4.354603, 14.264206], [1.892457, 1.225924, 13.556451], [4.029887, 6.887205, 13.357243], [1.957674, 3.842359, 12.882538], [4.051882, 2.35122, 12.533293], [1.937367, 6.363673, 11.91224], [4.067988, 4.859404, 11.658574], [1.916802, 1.810075, 11.040919], [4.065555, 0.261909, 10.769061], [1.945331, 4.341257, 10.178534], [4.063456, 2.812769, 9.869905], [1.941875, 6.899454, 9.268893], [4.077003, 5.353303, 9.011219], [1.944188, 2.293555, 8.388528], [4.069994, 0.778285, 8.125596], [1.971313, 4.804307, 7.549854], [4.041409, 3.320838, 7.156794], [1.986383, 0.311038, 6.671028], [4.11283, 5.908592, 6.440092], [1.819252, 2.867329, 5.777341], [4.043072, 1.158558, 5.454592], [7.046699, 2.476734, 15.385648], [9.07499, 0.786226, 15.713371], [7.043521, 4.804181, 16.422531], [9.164144, 3.315114, 16.623428], [6.973564, 0.270143, 17.091645], [9.141453, 5.932257, 17.428298], [6.993193, 2.785534, 18.06139], [9.124692, 1.285699, 18.317243], [7.014621, 5.393872, 18.931527], [9.132111, 3.844987, 19.208664], [6.989444, 0.768939, 19.800536], [7.42934, 6.391206, 0.144629], [5.285663, 3.333175, 0.731397], [7.411267, 1.793904, 0.999113], [5.299855, 5.856141, 1.644854], [7.427121, 4.358457, 1.874267], [5.27854, 1.258748, 2.45575], [7.436636, 6.937723, 2.780133], [5.237507, 3.831665, 3.329308], [7.37025, 2.301144, 3.570864], [5.244215, 6.476653, 4.205442], [7.31891, 4.875625, 4.688387], [6.14694, 6.0543, 14.591204], [8.384236, 4.358083, 14.266357], [6.146278, 1.227715, 13.553629], [8.291104, 6.890733, 13.360717], [6.218635, 3.842496, 12.875461], [8.316313, 2.350469, 12.544874], [6.199001, 6.36121, 11.91478], [8.331232, 4.863258, 11.666811], [6.179389, 1.805418, 11.039214], [8.3244, 0.264148, 10.777513], [6.195779, 4.334419, 10.178992], [8.322167, 2.814672, 9.883352], [6.203113, 6.888074, 9.263758], [8.337094, 5.3367, 9.031424], [6.184, 2.287447, 8.378222], [8.311306, 0.809855, 8.123667], [6.190977, 4.804992, 7.531191], [8.300399, 3.32844, 7.239055], [6.217897, 0.233474, 6.64682], [8.467625, 5.972624, 6.555057], [6.147894, 2.736592, 5.743541], [8.367152, 1.132789, 5.441988]]}}, {"cell": "Σ7(21-30) tilt boundary with one Zr", "site": "in place of one Ru, 0.2 Å from site 6, 12 neighbours at 2.59–3.01 Å and the next at 3.61", "energy_from_the_grain_eV": -0.272, "k_mesh": [4, 5, 2], "energy_eV": -516672.3604866077, "stress_GPa": [[-3.7636, 0.16, -0.0348], [0.16, -3.1844, 0.4639], [-0.0348, 0.4639, -1.3269]], "total_site_moment_bohr_magnetons": 0.0, "start_made_by": "relaxation in the learned potential PET-OMat", "start_angstrom": {"symbols": ["Ru", "Ru", "Ru", "Ru", "Ru", "Ru", "Ru", "Ru", "Ru", "Ru", "Ru", "Ru", "Ru", "Ru", "Ru", "Ru", "Ru", "Ru", "Ru", "Ru", "Ru", "Ru", "Ru", "Ru", "Ru", "Ru", "Ru", "Ru", "Ru", "Ru", "Ru", "Ru", "Ru", "Ru", "Ru", "Ru", "Ru", "Ru", "Ru", "Ru", "Ru", "Ru", "Ru", "Ru", "Ru", "Ru", "Ru", "Ru", "Ru", "Ru", "Ru", "Ru", "Ru", "Ru", "Ru", "Ru", "Ru", "Ru", "Ru", "Ru", "Ru", "Ru", "Ru", "Ru", "Ru", "Ru", "Ru", "Ru", "Ru", "Ru", "Zr", "Ru", "Ru", "Ru", "Ru", "Ru", "Ru", "Ru", "Ru", "Ru", "Ru", "Ru", "Ru", "Ru", "Ru", "Ru", "Ru", "Ru"], "cell": [[8.5232, 0.0, 0.0], [0.0, 7.153318, 0.0], [1.70464, 0.0, 19.963102]], "positions": [[2.768815, 2.44935, 15.404851], [4.79558, 0.789699, 15.737373], [2.764563, 4.789854, 16.456286], [4.900245, 3.299958, 16.623119], [2.716725, 0.243163, 17.136241], [4.885792, 5.909077, 17.46199], [2.744497, 2.770298, 18.09846], [4.871437, 1.268467, 18.350444], [2.764008, 5.371227, 18.96645], [4.883279, 3.824311, 19.229812], [2.746394, 0.749907, 19.842898], [3.182431, 6.378072, 0.170664], [1.044897, 3.308325, 0.778556], [3.164304, 1.759974, 1.042258], [1.05587, 5.860796, 1.664897], [3.186598, 4.358901, 1.922517], [1.042505, 1.222655, 2.538302], [3.212782, 6.886056, 2.875618], [1.02536, 3.837785, 3.371147], [3.137357, 2.345628, 3.565052], [1.123352, 6.378776, 4.269221], [3.150265, 4.687433, 4.607242], [1.902178, 6.095608, 14.586629], [4.006651, 4.431116, 14.302637], [1.870305, 1.256068, 13.543072], [4.033744, 6.920246, 13.336987], [1.954079, 3.860609, 12.805671], [4.000698, 2.346386, 12.503089], [1.926306, 6.402062, 11.889602], [4.024208, 4.903416, 11.610433], [1.904113, 1.829948, 10.987048], [4.039058, 0.290206, 10.733638], [1.921884, 4.361868, 10.113108], [4.043106, 2.842925, 9.842985], [1.91696, 6.918176, 9.226349], [4.055681, 5.372325, 8.956243], [1.907339, 2.318418, 8.345087], [4.037767, 0.815429, 8.08152], [1.918465, 4.831147, 7.456658], [4.010672, 3.340151, 7.125303], [1.939876, 0.284983, 6.633332], [4.077947, 5.950978, 6.433383], [1.840456, 2.816315, 5.741364], [4.084341, 1.12994, 5.397084], [7.090513, 2.400782, 15.434381], [9.087771, 0.755805, 15.743711], [7.034482, 4.759921, 16.421425], [9.174598, 3.296169, 16.676909], [6.983118, 0.241121, 17.144108], [9.140196, 5.901505, 17.471662], [7.000791, 2.765853, 18.097574], [9.136928, 1.265364, 18.355657], [7.022327, 5.364073, 18.957655], [9.144321, 3.821686, 19.245918], [7.007105, 0.749865, 19.841594], [7.441843, 6.375551, 0.173717], [5.303093, 3.30752, 0.777712], [7.426022, 1.759881, 1.044967], [5.316647, 5.859866, 1.660993], [7.448239, 4.359228, 1.926584], [5.30402, 1.22266, 2.53739], [7.4738, 6.885608, 2.878287], [5.286078, 3.837746, 3.369317], [7.397959, 2.34555, 3.566644], [5.383571, 6.378929, 4.267496], [7.410778, 4.687411, 4.607902], [6.164535, 6.148203, 14.654802], [8.487695, 4.369467, 14.319946], [6.141125, 1.25675, 13.54926], [8.291811, 6.890397, 13.34661], [6.221089, 3.921771, 13.054887], [8.346704, 2.34551, 12.484161], [6.186139, 6.425717, 11.87652], [8.352069, 4.892219, 11.612342], [6.16273, 1.82442, 10.986639], [8.311507, 0.286172, 10.73562], [6.178731, 4.363198, 10.094449], [8.299748, 2.84068, 9.842079], [6.179377, 6.921744, 9.233914], [8.322423, 5.369034, 8.958575], [6.168694, 2.322168, 8.343744], [8.299012, 0.815229, 8.081485], [6.181391, 4.833644, 7.468275], [8.273821, 3.339464, 7.123178], [6.201104, 0.287188, 6.629689], [8.336497, 5.951417, 6.434304], [6.098821, 2.818806, 5.741585], [8.346782, 1.130023, 5.397346]]}, "relaxed_by_dft_angstrom": {"symbols": ["Ru", "Ru", "Ru", "Ru", "Ru", "Ru", "Ru", "Ru", "Ru", "Ru", "Ru", "Ru", "Ru", "Ru", "Ru", "Ru", "Ru", "Ru", "Ru", "Ru", "Ru", "Ru", "Ru", "Ru", "Ru", "Ru", "Ru", "Ru", "Ru", "Ru", "Ru", "Ru", "Ru", "Ru", "Ru", "Ru", "Ru", "Ru", "Ru", "Ru", "Ru", "Ru", "Ru", "Ru", "Ru", "Ru", "Ru", "Ru", "Ru", "Ru", "Ru", "Ru", "Ru", "Ru", "Ru", "Ru", "Ru", "Ru", "Ru", "Ru", "Ru", "Ru", "Ru", "Ru", "Ru", "Ru", "Ru", "Ru", "Ru", "Ru", "Zr", "Ru", "Ru", "Ru", "Ru", "Ru", "Ru", "Ru", "Ru", "Ru", "Ru", "Ru", "Ru", "Ru", "Ru", "Ru", "Ru", "Ru"], "cell": [[8.5232, 0.0, 0.0], [0.0, 7.153318, 0.0], [1.70464, 0.0, 19.963102]], "positions": [[2.778858, 2.440687, 15.417381], [4.797498, 0.77563, 15.742069], [2.760496, 4.791272, 16.455149], [4.904361, 3.295378, 16.623267], [2.721709, 0.23747, 17.148398], [4.883435, 5.904975, 17.468212], [2.74659, 2.766219, 18.104252], [4.874766, 1.266278, 18.356199], [2.765677, 5.366594, 18.966489], [4.879047, 3.823156, 19.233882], [2.74447, 0.750237, 19.847019], [3.182814, 6.376155, 0.172052], [1.044137, 3.306406, 0.781083], [3.164147, 1.758905, 1.044069], [1.054506, 5.860615, 1.664867], [3.185412, 4.357757, 1.922073], [1.041805, 1.222674, 2.54219], [3.210565, 6.885084, 2.873995], [1.028491, 3.837973, 3.373779], [3.136119, 2.345477, 3.565278], [1.12175, 6.376866, 4.269641], [3.155757, 4.688856, 4.600457], [1.909688, 6.097249, 14.589551], [4.01027, 4.436016, 14.306287], [1.859553, 1.274887, 13.557138], [4.044675, 6.917301, 13.342417], [1.950365, 3.870112, 12.791381], [3.99234, 2.341498, 12.494357], [1.925864, 6.406652, 11.892825], [4.01942, 4.908166, 11.604008], [1.903806, 1.828725, 10.979846], [4.038256, 0.294396, 10.734759], [1.923704, 4.364188, 10.109009], [4.042951, 2.845394, 9.84164], [1.9144, 6.915162, 9.226841], [4.060158, 5.370298, 8.952367], [1.907586, 2.31672, 8.340532], [4.038067, 0.818042, 8.083421], [1.917339, 4.829693, 7.44818], [4.011401, 3.343339, 7.125091], [1.939896, 0.285565, 6.63536], [4.080406, 5.951878, 6.432482], [1.842117, 2.815211, 5.739136], [4.082184, 1.1307, 5.398747], [7.087824, 2.386764, 15.444908], [9.083888, 0.748771, 15.752628], [7.034568, 4.765266, 16.423465], [9.172272, 3.291189, 16.675748], [6.986156, 0.235392, 17.157209], [9.13541, 5.90416, 17.480616], [6.998104, 2.765963, 18.104176], [9.138617, 1.268936, 18.358293], [7.025071, 5.360994, 18.964619], [9.14141, 3.820176, 19.248063], [7.006261, 0.746746, 19.842417], [7.442194, 6.375229, 0.176678], [5.303137, 3.307356, 0.779601], [7.423971, 1.759718, 1.047134], [5.314777, 5.856967, 1.664286], [7.449374, 4.359755, 1.928022], [5.305241, 1.221973, 2.544301], [7.471534, 6.884736, 2.879197], [5.287338, 3.835043, 3.371515], [7.398676, 2.346788, 3.567593], [5.380032, 6.374352, 4.268969], [7.413786, 4.690721, 4.603129], [6.1852, 6.140109, 14.631411], [8.479277, 4.369089, 14.326187], [6.141365, 1.262737, 13.555599], [8.295877, 6.894447, 13.344407], [6.200176, 3.926951, 13.012983], [8.351938, 2.348153, 12.460437], [6.185578, 6.434216, 11.868193], [8.354933, 4.896634, 11.609], [6.162501, 1.822976, 10.985161], [8.310757, 0.288115, 10.73378], [6.18099, 4.368264, 10.088813], [8.299364, 2.844415, 9.842046], [6.178599, 6.921727, 9.233665], [8.321355, 5.366645, 8.954412], [6.168964, 2.327457, 8.346774], [8.295884, 0.818463, 8.080919], [6.182669, 4.833817, 7.463234], [8.275586, 3.342584, 7.11912], [6.198847, 0.290697, 6.626472], [8.338148, 5.953605, 6.433989], [6.098745, 2.818088, 5.741062], [8.345646, 1.131308, 5.398224]]}}, {"cell": "clean (11-22) twin boundary", "k_mesh": [5, 5, 2], "energy_eV": -471251.61963105586, "stress_GPa": [[1.8758, 0.0, -0.0], [0.0, 1.0378, 0.0626], [-0.0, 0.0626, -0.0302]], "total_site_moment_bohr_magnetons": 0.0, "start_made_by": "relaxation in the learned potential PET-OMat", "start_angstrom": {"symbols": ["Ru", "Ru", "Ru", "Ru", "Ru", "Ru", "Ru", "Ru", "Ru", "Ru", "Ru", "Ru", "Ru", "Ru", "Ru", "Ru", "Ru", "Ru", "Ru", "Ru", "Ru", "Ru", "Ru", "Ru", "Ru", "Ru", "Ru", "Ru", "Ru", "Ru", "Ru", "Ru", "Ru", "Ru", "Ru", "Ru", "Ru", "Ru", "Ru", "Ru", "Ru", "Ru", "Ru", "Ru", "Ru", "Ru", "Ru", "Ru", "Ru", "Ru", "Ru", "Ru", "Ru", "Ru", "Ru", "Ru", "Ru", "Ru", "Ru", "Ru", "Ru", "Ru", "Ru", "Ru", "Ru", "Ru", "Ru", "Ru", "Ru", "Ru", "Ru", "Ru", "Ru", "Ru", "Ru", "Ru", "Ru", "Ru", "Ru", "Ru"], "cell": [[4.682946, 5.046903, -0.0], [-4.682946, 5.046903, -0.0], [0.0, -1.429956, 23.09771]], "positions": [[1.936356, 5.600171, 18.012226], [-1.932537, 3.076719, 18.012226], [-0.398132, -0.16113, 19.093845], [0.40195, 2.362321, 19.093845], [1.94678, 4.169196, 20.263036], [-1.942961, 1.645745, 20.263036], [-0.384989, 3.447389, 21.38852], [0.388808, 0.923937, 21.38852], [-2.73082, 2.715819, 22.542495], [2.734638, 5.239271, 22.542495], [-0.389347, 8.474634, 0.574299], [0.393165, 5.951182, 0.574299], [1.956483, 2.696162, 1.728274], [-1.952665, 5.219613, 1.728274], [-0.394693, 7.021257, 2.853759], [-4.284434, 4.497806, 2.853759], [-2.739604, 6.30468, 4.02295], [2.743423, 3.781229, 4.02295], [-0.405117, 5.590282, 5.104569], [0.408935, 8.113734, 5.104569], [-0.401537, 6.307587, 16.762403], [0.405355, 3.784136, 16.762403], [1.936608, 5.595296, 15.511534], [2.750156, 3.071845, 15.511534], [-0.398147, 4.881123, 14.43096], [0.401965, 2.357672, 14.43096], [1.9464, 4.161735, 13.259635], [-1.942581, 1.638284, 13.259635], [-0.386938, 3.440941, 12.138965], [0.390757, 5.964393, 12.138965], [1.954535, 2.702609, 10.977829], [2.73223, 5.22606, 10.977829], [-0.395073, 1.981815, 9.85716], [0.398891, 4.505266, 9.85716], [1.943326, 6.30933, 8.685835], [2.743438, 3.785878, 8.685835], [-0.404865, 5.595157, 7.605261], [0.408683, 3.071705, 7.605261], [1.939936, 4.882866, 6.354392], [-1.936118, 7.406317, 6.354392], [-2.74659, 5.600171, 18.012226], [2.750408, 3.076719, 18.012226], [-0.398132, 4.885773, 19.093845], [0.40195, 7.409224, 19.093845], [-2.736166, 4.169196, 20.263036], [-1.942961, 6.692647, 20.263036], [4.297956, 3.447389, 21.38852], [0.388808, 5.97084, 21.38852], [1.952126, 2.715819, 22.542495], [-1.948308, 5.239271, 22.542495], [-0.389347, 3.427731, 0.574299], [0.393165, 0.904279, 0.574299], [1.956483, 7.743064, 1.728274], [2.730281, 5.219613, 1.728274], [-0.394693, 1.974354, 2.853759], [0.398511, 4.497806, 2.853759], [1.943341, 6.30468, 4.02295], [-1.939523, 3.781229, 4.02295], [-0.405117, 0.54338, 5.104569], [0.408935, 3.066831, 5.104569], [-0.401537, 1.260684, 16.762403], [-4.277591, 3.784136, 16.762403], [-2.746338, 5.595296, 15.511534], [-1.93279, 3.071845, 15.511534], [-0.398147, -0.16578, 14.43096], [0.401965, 7.404574, 14.43096], [-2.736546, 4.161735, 13.259635], [-1.942581, 6.685187, 13.259635], [-0.386938, 8.487844, 12.138965], [0.390757, 0.91749, 12.138965], [-2.728411, 2.702609, 10.977829], [-1.950716, 5.22606, 10.977829], [-0.395073, 7.028718, 9.85716], [-4.284054, 4.505266, 9.85716], [-2.73962, 6.30933, 8.685835], [-1.939508, 3.785878, 8.685835], [-0.404865, 0.548254, 7.605261], [0.408683, 8.118608, 7.605261], [-2.743009, 4.882866, 6.354392], [-1.936118, 2.359414, 6.354392]]}, "relaxed_by_dft_angstrom": {"symbols": ["Ru", "Ru", "Ru", "Ru", "Ru", "Ru", "Ru", "Ru", "Ru", "Ru", "Ru", "Ru", "Ru", "Ru", "Ru", "Ru", "Ru", "Ru", "Ru", "Ru", "Ru", "Ru", "Ru", "Ru", "Ru", "Ru", "Ru", "Ru", "Ru", "Ru", "Ru", "Ru", "Ru", "Ru", "Ru", "Ru", "Ru", "Ru", "Ru", "Ru", "Ru", "Ru", "Ru", "Ru", "Ru", "Ru", "Ru", "Ru", "Ru", "Ru", "Ru", "Ru", "Ru", "Ru", "Ru", "Ru", "Ru", "Ru", "Ru", "Ru", "Ru", "Ru", "Ru", "Ru", "Ru", "Ru", "Ru", "Ru", "Ru", "Ru", "Ru", "Ru", "Ru", "Ru", "Ru", "Ru", "Ru", "Ru", "Ru", "Ru"], "cell": [[4.682946, 5.046903, 0.0], [-4.682946, 5.046903, 0.0], [0.0, -1.429956, 23.09771]], "positions": [[1.939258, 5.599033, 18.01309], [-1.93544, 3.075581, 18.01309], [-0.406529, -0.155664, 19.085657], [0.410347, 2.367787, 19.085657], [1.948109, 4.169616, 20.267463], [-1.94429, 1.646165, 20.267463], [-0.388038, 3.449269, 21.385978], [0.391856, 0.925818, 21.385978], [-2.73107, 2.711311, 22.546359], [2.734889, 5.234763, 22.546359], [-0.389597, 8.479142, 0.570435], [0.393416, 5.95569, 0.570435], [1.953435, 2.694281, 1.730817], [-1.949617, 5.217732, 1.730817], [-0.393364, 7.020837, 2.849332], [-4.285763, 4.497385, 2.849332], [-2.748002, 6.299214, 4.031138], [2.75182, 3.775763, 4.031138], [-0.402215, 5.59142, 5.103704], [0.406033, 8.114872, 5.103704], [-0.407131, 6.328487, 16.761617], [0.41095, 3.805036, 16.761617], [1.941139, 5.592477, 15.512982], [2.745625, 3.069026, 15.512982], [-0.407214, 4.881771, 14.439165], [0.411032, 2.35832, 14.439165], [1.949992, 4.158378, 13.253565], [-1.946174, 1.634926, 13.253565], [-0.389799, 3.446224, 12.144681], [0.393618, 5.969675, 12.144681], [1.951674, 2.697327, 10.972114], [2.735091, 5.220778, 10.972114], [-0.391481, 1.985172, 9.86323], [0.395299, 4.508624, 9.86323], [1.934259, 6.308682, 8.67763], [2.752505, 3.78523, 8.67763], [-0.400334, 5.597976, 7.603812], [0.404152, 3.074524, 7.603812], [1.934342, 4.861966, 6.355178], [-1.930523, 7.385417, 6.355178], [-2.743688, 5.599033, 18.01309], [2.747506, 3.075581, 18.01309], [-0.406529, 4.891239, 19.085657], [0.410347, 7.41469, 19.085657], [-2.734837, 4.169616, 20.267463], [-1.94429, 6.693068, 20.267463], [4.294908, 3.449269, 21.385978], [0.391856, 5.972721, 21.385978], [1.951876, 2.711311, 22.546359], [-1.948057, 5.234763, 22.546359], [-0.389597, 3.432239, 0.570435], [0.393416, 0.908787, 0.570435], [1.953435, 7.741184, 1.730817], [2.733329, 5.217732, 1.730817], [-0.393364, 1.973934, 2.849332], [0.397183, 4.497385, 2.849332], [1.934944, 6.299214, 4.031138], [-1.931126, 3.775763, 4.031138], [-0.402215, 0.544517, 5.103704], [0.406033, 3.067969, 5.103704], [-0.407131, 1.281584, 16.761617], [-4.271996, 3.805036, 16.761617], [-2.741807, 5.592477, 15.512982], [-1.937321, 3.069026, 15.512982], [-0.407214, -0.165132, 14.439165], [0.411032, 7.405223, 14.439165], [-2.732954, 4.158378, 13.253565], [-1.946174, 6.681829, 13.253565], [-0.389799, 8.493127, 12.144681], [0.393618, 0.922772, 12.144681], [-2.731272, 2.697327, 10.972114], [-1.947855, 5.220778, 10.972114], [-0.391481, 7.032075, 9.86323], [-4.287647, 4.508624, 9.86323], [-2.748687, 6.308682, 8.67763], [-1.930441, 3.78523, 8.67763], [-0.400334, 0.551073, 7.603812], [0.404152, 8.121427, 7.603812], [-2.748604, 4.861966, 6.355178], [-1.930523, 2.338514, 6.355178]]}}, {"cell": "(11-22) twin boundary with one Zr", "site": "in place of one Ru, 0.1 Å from site 3, with like sites only 2.65 Å apart, 12 neighbours at 2.69–2.81 Å and the next at 3.71", "energy_from_the_grain_eV": -0.458, "k_mesh": [5, 5, 2], "energy_eV": -469556.81765437534, "stress_GPa": [[-0.0099, -0.3057, 0.0127], [-0.3057, -1.2627, 0.0841], [0.0127, 0.0841, -1.8489]], "total_site_moment_bohr_magnetons": 0.0, "start_made_by": "relaxation in the learned potential PET-OMat", "start_angstrom": {"symbols": ["Ru", "Ru", "Ru", "Ru", "Ru", "Ru", "Ru", "Ru", "Ru", "Ru", "Ru", "Ru", "Ru", "Ru", "Ru", "Ru", "Ru", "Ru", "Ru", "Ru", "Ru", "Ru", "Ru", "Ru", "Ru", "Ru", "Ru", "Ru", "Ru", "Ru", "Ru", "Ru", "Ru", "Ru", "Ru", "Ru", "Ru", "Ru", "Ru", "Ru", "Ru", "Ru", "Ru", "Ru", "Ru", "Ru", "Ru", "Ru", "Ru", "Ru", "Ru", "Ru", "Ru", "Ru", "Ru", "Ru", "Ru", "Ru", "Ru", "Ru", "Ru", "Zr", "Ru", "Ru", "Ru", "Ru", "Ru", "Ru", "Ru", "Ru", "Ru", "Ru", "Ru", "Ru", "Ru", "Ru", "Ru", "Ru", "Ru", "Ru"], "cell": [[4.682946, 5.046903, 0.0], [-4.682946, 5.046903, 0.0], [0.0, -1.429956, 23.09771]], "positions": [[1.95227, 5.613079, 18.023766], [-1.879461, 3.083661, 18.054436], [-0.422395, -0.143874, 19.139791], [0.419222, 2.349129, 19.115049], [1.950279, 4.179796, 20.292705], [-1.945079, 1.660813, 20.295653], [-0.386952, 3.450991, 21.416752], [0.398052, 0.933346, 21.423658], [-2.729791, 2.716626, 22.570728], [2.740555, 5.240901, 22.569861], [-0.388511, 8.483451, 0.594555], [0.397015, 5.961392, 0.587895], [1.955504, 2.698905, 1.747522], [-1.946382, 5.222975, 1.746587], [-0.390354, 7.024378, 2.861423], [-4.28279, 4.501275, 2.862654], [-2.745266, 6.30312, 4.03976], [2.754789, 3.77986, 4.040156], [-0.398436, 5.59497, 5.108832], [0.40813, 8.1181, 5.108591], [-0.459809, 6.241524, 16.765924], [0.430931, 3.800135, 16.765946], [1.955069, 5.603681, 15.511916], [2.691579, 3.067868, 15.501696], [-0.391179, 4.885151, 14.415732], [0.41865, 2.336851, 14.4186], [1.951886, 4.165657, 13.23796], [-1.947994, 1.646253, 13.234774], [-0.389025, 3.445375, 12.12342], [0.393053, 5.964595, 12.120584], [1.9542, 2.701133, 10.964174], [2.740497, 5.224491, 10.958796], [-0.38827, 1.988303, 9.850634], [0.398324, 4.511412, 9.855777], [1.936864, 6.312132, 8.672743], [2.754177, 3.787853, 8.671742], [-0.396888, 5.599381, 7.60216], [0.407339, 3.076088, 7.599379], [1.937356, 4.864389, 6.355775], [-1.927745, 7.386893, 6.356764], [-2.718416, 5.62483, 18.050048], [2.695371, 3.077562, 18.033505], [-0.390119, 4.897442, 19.119362], [0.416922, 7.389432, 19.159005], [-2.729807, 4.177054, 20.272949], [-1.938936, 6.706856, 20.297002], [4.299664, 3.457256, 21.420442], [0.391258, 5.970639, 21.420372], [1.954737, 2.717063, 22.563709], [-1.947458, 5.23756, 22.566574], [-0.386165, 3.437636, 0.592504], [0.396358, 0.91232, 0.591721], [1.956118, 7.746859, 1.745877], [2.734667, 5.222311, 1.74624], [-0.3915, 1.977736, 2.862464], [0.400522, 4.50006, 2.863367], [1.937296, 6.303005, 4.04026], [-1.928565, 3.780012, 4.040401], [-0.398721, 0.547989, 5.108424], [0.407877, 3.071038, 5.108524], [-0.393936, 1.335081, 16.767038], [-4.225815, 3.714552, 16.765895], [-2.717064, 5.616322, 15.485147], [-1.883358, 3.074362, 15.481808], [-0.422698, -0.156179, 14.395799], [0.416775, 7.376487, 14.375744], [-2.72811, 4.163147, 13.257449], [-1.941397, 6.692223, 13.232886], [-0.385229, 8.498728, 12.119872], [0.399495, 0.9275, 12.117025], [-2.730446, 2.700575, 10.957515], [-1.947524, 5.220756, 10.962032], [-0.390658, 7.03407, 9.848712], [-4.285084, 4.509123, 9.852007], [-2.746675, 6.311438, 8.670838], [-1.927205, 3.788184, 8.671688], [-0.397695, 0.552961, 7.601139], [0.406796, 8.123526, 7.599937], [-2.745507, 4.864472, 6.356776], [-1.928284, 2.3401, 6.356656]]}, "relaxed_by_dft_angstrom": {"symbols": ["Ru", "Ru", "Ru", "Ru", "Ru", "Ru", "Ru", "Ru", "Ru", "Ru", "Ru", "Ru", "Ru", "Ru", "Ru", "Ru", "Ru", "Ru", "Ru", "Ru", "Ru", "Ru", "Ru", "Ru", "Ru", "Ru", "Ru", "Ru", "Ru", "Ru", "Ru", "Ru", "Ru", "Ru", "Ru", "Ru", "Ru", "Ru", "Ru", "Ru", "Ru", "Ru", "Ru", "Ru", "Ru", "Ru", "Ru", "Ru", "Ru", "Ru", "Ru", "Ru", "Ru", "Ru", "Ru", "Ru", "Ru", "Ru", "Ru", "Ru", "Ru", "Zr", "Ru", "Ru", "Ru", "Ru", "Ru", "Ru", "Ru", "Ru", "Ru", "Ru", "Ru", "Ru", "Ru", "Ru", "Ru", "Ru", "Ru", "Ru"], "cell": [[4.682946, 5.046903, 0.0], [-4.682946, 5.046903, 0.0], [0.0, -1.429956, 23.09771]], "positions": [[1.955933, 5.612975, 18.012947], [-1.879881, 3.081362, 18.05339], [-0.41526, -0.147698, 19.135005], [0.419308, 2.34066, 19.108779], [1.949763, 4.178605, 20.288553], [-1.949872, 1.65784, 20.292119], [-0.389226, 3.445209, 21.414436], [0.40056, 0.929608, 21.421305], [-2.729464, 2.719646, 22.568489], [2.73918, 5.239938, 22.56612], [-0.389208, 8.48039, 0.594058], [0.398384, 5.961128, 0.588145], [1.954451, 2.699251, 1.745779], [-1.947391, 5.224932, 1.744575], [-0.3899, 7.026205, 2.861425], [-4.283534, 4.50232, 2.861454], [-2.746088, 6.300821, 4.038182], [2.753437, 3.779234, 4.039714], [-0.399826, 5.594665, 5.111469], [0.40779, 8.119075, 5.109065], [-0.459056, 6.235722, 16.766891], [0.418474, 3.812887, 16.765436], [1.95942, 5.607402, 15.522556], [2.693294, 3.081387, 15.501884], [-0.386141, 4.88485, 14.417365], [0.420791, 2.332944, 14.424876], [1.952477, 4.16689, 13.240786], [-1.950616, 1.646119, 13.237754], [-0.391428, 3.440596, 12.125949], [0.393916, 5.958344, 12.128476], [1.955484, 2.699303, 10.969305], [2.739653, 5.226321, 10.961866], [-0.388782, 1.990335, 9.850967], [0.400189, 4.514035, 9.8574], [1.936321, 6.309926, 8.675468], [2.75554, 3.789822, 8.673169], [-0.397684, 5.599394, 7.603208], [0.406647, 3.07583, 7.600297], [1.937237, 4.865519, 6.357396], [-1.929161, 7.389327, 6.357226], [-2.715726, 5.626182, 18.052623], [2.693197, 3.087337, 18.032665], [-0.386955, 4.89425, 19.117644], [0.413449, 7.385359, 19.157077], [-2.729721, 4.168394, 20.269722], [-1.939419, 6.704691, 20.291461], [4.300743, 3.456971, 21.418595], [0.391683, 5.9635, 21.411726], [1.954742, 2.71311, 22.559132], [-1.949181, 5.239881, 22.565268], [-0.386812, 3.437614, 0.592928], [0.396585, 0.907526, 0.591289], [1.955125, 7.745005, 1.742728], [2.735283, 5.223219, 1.746017], [-0.39149, 1.978073, 2.861604], [0.399036, 4.498755, 2.863848], [1.935746, 6.303558, 4.040115], [-1.927533, 3.780835, 4.041342], [-0.40006, 0.548407, 5.108978], [0.408243, 3.070542, 5.108865], [-0.382252, 1.343838, 16.765854], [-4.242767, 3.72003, 16.766802], [-2.714166, 5.621498, 15.481406], [-1.88143, 3.075597, 15.481429], [-0.414817, -0.155594, 14.400219], [0.414928, 7.376385, 14.378789], [-2.727684, 4.157004, 13.260958], [-1.939335, 6.693302, 13.238145], [-0.383191, 8.499865, 12.120873], [0.401946, 0.925863, 12.117983], [-2.729736, 2.706466, 10.95933], [-1.948336, 5.226605, 10.963181], [-0.390342, 7.032791, 9.85031], [-4.284709, 4.507513, 9.852088], [-2.747315, 6.312145, 8.671936], [-1.929309, 3.789644, 8.673845], [-0.398276, 0.553505, 7.599861], [0.406537, 8.122962, 7.601785], [-2.745808, 4.865375, 6.35802], [-1.929705, 2.343028, 6.353858]]}}, {"cell": "(11-22) twin boundary with one Zr", "site": "in place of one Ru, 0.1 Å from site 1, with like sites only 2.50 Å apart, 11 neighbours at 2.55–2.83 Å and the next at 3.55", "energy_from_the_grain_eV": -0.176, "k_mesh": [5, 5, 2], "energy_eV": -469556.52955440537, "stress_GPa": [[0.0003, -0.0501, -0.3197], [-0.0501, -1.0261, 0.1962], [-0.3197, 0.1962, -2.0972]], "total_site_moment_bohr_magnetons": 0.0, "start_made_by": "relaxation in the learned potential PET-OMat", "start_angstrom": {"symbols": ["Ru", "Ru", "Ru", "Ru", "Ru", "Ru", "Ru", "Ru", "Ru", "Ru", "Ru", "Ru", "Ru", "Ru", "Ru", "Ru", "Ru", "Ru", "Ru", "Ru", "Ru", "Ru", "Ru", "Ru", "Ru", "Ru", "Ru", "Ru", "Ru", "Ru", "Ru", "Ru", "Ru", "Ru", "Ru", "Ru", "Ru", "Ru", "Ru", "Ru", "Ru", "Ru", "Ru", "Ru", "Ru", "Ru", "Ru", "Ru", "Ru", "Ru", "Ru", "Ru", "Ru", "Ru", "Ru", "Ru", "Ru", "Ru", "Ru", "Ru", "Ru", "Ru", "Ru", "Ru", "Ru", "Ru", "Ru", "Ru", "Ru", "Ru", "Ru", "Ru", "Ru", "Ru", "Ru", "Ru", "Zr", "Ru", "Ru", "Ru"], "cell": [[4.682946, 5.046903, 0.0], [-4.682946, 5.046903, 0.0], [0.0, -1.429956, 23.09771]], "positions": [[1.942227, 5.601851, 18.022112], [-1.931391, 3.078624, 18.021405], [-0.404244, -0.151778, 19.090821], [0.412722, 2.370712, 19.090018], [1.947739, 4.173045, 20.268649], [-1.943812, 1.650327, 20.268327], [-0.390583, 3.454844, 21.383374], [0.389212, 0.930432, 21.383374], [-2.734087, 2.714653, 22.538746], [2.731417, 5.238076, 22.540761], [-0.39748, 8.482387, 0.557109], [0.387404, 5.960162, 0.56519], [1.942249, 2.701762, 1.719604], [-1.957282, 5.2245, 1.719447], [-0.40188, 7.028435, 2.84314], [-4.28474, 4.490375, 2.808963], [-2.7612, 6.299943, 4.023024], [2.71932, 3.764673, 4.011883], [-0.412533, 5.609049, 5.093435], [0.389244, 8.146463, 5.114361], [-0.399782, 6.33074, 16.776448], [0.417434, 3.80576, 16.773552], [1.952166, 5.590216, 15.528838], [2.75631, 3.067838, 15.52945], [-0.396018, 4.880018, 14.456474], [0.423714, 2.357898, 14.463546], [1.965668, 4.158421, 13.275101], [-1.930276, 1.632377, 13.277764], [-0.368847, 3.448342, 12.175111], [0.410081, 5.96968, 12.17318], [1.967504, 2.686704, 11.001925], [2.758219, 5.21952, 10.981576], [-0.384978, 2.017319, 9.927475], [0.410083, 4.517983, 9.904707], [1.93443, 6.308397, 8.727741], [2.737954, 3.754812, 8.713828], [-0.403421, 5.59845, 7.620104], [0.420158, 3.140799, 7.620112], [1.889883, 4.863891, 6.294827], [-1.936293, 7.400536, 6.376704], [-2.740307, 5.602263, 18.022182], [2.751672, 3.079099, 18.021958], [-0.404306, 4.894837, 19.091214], [0.412419, 7.41724, 19.089809], [-2.735845, 4.17328, 20.268693], [-1.944588, 6.6966, 20.269078], [4.29218, 3.4526, 21.382094], [0.39054, 5.976516, 21.383272], [1.946338, 2.715609, 22.541082], [-1.952483, 5.238429, 22.540437], [-0.394957, 3.438076, 0.561902], [0.388249, 0.91231, 0.554951], [1.944042, 7.746729, 1.715031], [2.722763, 5.22102, 1.717764], [-0.395539, 1.986657, 2.817177], [0.385095, 4.502386, 2.84272], [1.915575, 6.304855, 4.02249], [-1.939742, 3.778958, 4.000434], [-0.428698, 0.53628, 4.988236], [0.372478, 3.055331, 5.113196], [-0.399922, 1.282883, 16.77575], [-4.26466, 3.806181, 16.774915], [-2.729161, 5.591518, 15.528211], [-1.92689, 3.067005, 15.527584], [-0.394923, -0.165433, 14.459329], [0.422537, 7.40267, 14.462552], [-2.721767, 4.15614, 13.278355], [-1.931941, 6.680071, 13.270687], [-0.378866, 8.489008, 12.182306], [0.406631, 0.917677, 12.176879], [-2.710407, 2.685708, 10.998409], [-1.928475, 5.210318, 11.004488], [-0.37836, 7.046867, 9.886529], [-4.261747, 4.489781, 9.916861], [-2.676007, 6.308854, 8.725979], [-1.920722, 3.779287, 8.689706], [-0.33454, 0.557145, 7.530255], [0.456759, 8.054857, 7.629024], [-2.691811, 4.860915, 6.326825], [-1.969998, 2.355382, 6.312996]]}, "relaxed_by_dft_angstrom": {"symbols": ["Ru", "Ru", "Ru", "Ru", "Ru", "Ru", "Ru", "Ru", "Ru", "Ru", "Ru", "Ru", "Ru", "Ru", "Ru", "Ru", "Ru", "Ru", "Ru", "Ru", "Ru", "Ru", "Ru", "Ru", "Ru", "Ru", "Ru", "Ru", "Ru", "Ru", "Ru", "Ru", "Ru", "Ru", "Ru", "Ru", "Ru", "Ru", "Ru", "Ru", "Ru", "Ru", "Ru", "Ru", "Ru", "Ru", "Ru", "Ru", "Ru", "Ru", "Ru", "Ru", "Ru", "Ru", "Ru", "Ru", "Ru", "Ru", "Ru", "Ru", "Ru", "Ru", "Ru", "Ru", "Ru", "Ru", "Ru", "Ru", "Ru", "Ru", "Ru", "Ru", "Ru", "Ru", "Ru", "Ru", "Zr", "Ru", "Ru", "Ru"], "cell": [[4.682946, 5.046903, 0.0], [-4.682946, 5.046903, 0.0], [0.0, -1.429956, 23.09771]], "positions": [[1.941994, 5.600709, 18.0201], [-1.933081, 3.077164, 18.021908], [-0.405383, -0.15313, 19.090547], [0.413725, 2.370662, 19.089798], [1.949283, 4.171374, 20.268771], [-1.946084, 1.64956, 20.268133], [-0.38985, 3.454074, 21.380547], [0.388993, 0.928867, 21.383421], [-2.734542, 2.715652, 22.539466], [2.731533, 5.237527, 22.540246], [-0.396074, 8.481815, 0.553625], [0.387541, 5.961621, 0.565496], [1.940607, 2.701957, 1.719167], [-1.955955, 5.225208, 1.718473], [-0.402808, 7.03206, 2.838678], [-4.282244, 4.491711, 2.808064], [-2.755936, 6.305751, 4.027065], [2.716691, 3.762924, 4.004938], [-0.412758, 5.603818, 5.089505], [0.387408, 8.139412, 5.118848], [-0.399845, 6.329641, 16.777239], [0.414791, 3.804014, 16.774138], [1.951586, 5.58881, 15.530178], [2.757744, 3.066695, 15.529218], [-0.397492, 4.877706, 14.457161], [0.422977, 2.360739, 14.464399], [1.96447, 4.15522, 13.278153], [-1.92966, 1.630026, 13.279015], [-0.368121, 3.451422, 12.167779], [0.410947, 5.970525, 12.173573], [1.966832, 2.686059, 11.008012], [2.757669, 5.226876, 10.980468], [-0.385572, 2.010226, 9.929149], [0.415429, 4.516508, 9.901788], [1.935539, 6.306783, 8.729643], [2.738678, 3.746381, 8.725086], [-0.397925, 5.594033, 7.604729], [0.42737, 3.145031, 7.624464], [1.905725, 4.869987, 6.29595], [-1.925456, 7.401302, 6.381485], [-2.740526, 5.600984, 18.019899], [2.750003, 3.077805, 18.020693], [-0.406255, 4.892166, 19.092094], [0.411956, 7.414634, 19.0898], [-2.736257, 4.172247, 20.26863], [-1.946454, 6.694616, 20.26784], [4.292458, 3.451163, 21.381178], [0.391724, 5.974989, 21.382727], [1.945115, 2.71443, 22.540646], [-1.951777, 5.237268, 22.539089], [-0.392695, 3.434239, 0.559603], [0.388114, 0.911821, 0.556536], [1.94218, 7.751043, 1.714259], [2.724723, 5.220428, 1.72145], [-0.394621, 1.984983, 2.819687], [0.387114, 4.504883, 2.842814], [1.914127, 6.307307, 4.026152], [-1.94323, 3.77583, 3.994091], [-0.434732, 0.53235, 4.984944], [0.370522, 3.06353, 5.125368], [-0.400691, 1.281204, 16.775712], [-4.265415, 3.803631, 16.776743], [-2.731384, 5.591265, 15.528082], [-1.926449, 3.068504, 15.526247], [-0.396376, -0.160183, 14.46129], [0.420785, 7.403264, 14.46701], [-2.7224, 4.156223, 13.279667], [-1.93208, 6.682292, 13.268932], [-0.379987, 8.483878, 12.183098], [0.403754, 0.910157, 12.180437], [-2.707759, 2.684561, 10.996453], [-1.932437, 5.211422, 11.007765], [-0.382446, 7.048602, 9.883463], [-4.268065, 4.494261, 9.9128], [-2.666498, 6.308981, 8.734809], [-1.916852, 3.78544, 8.675652], [-0.341592, 0.555627, 7.530583], [0.457132, 8.053554, 7.637744], [-2.703659, 4.873052, 6.316479], [-1.970907, 2.374976, 6.314675]]}}, {"cell": "(11-22) twin boundary with one Zr", "site": "in place of one Ru, 0.0 Å from site 2, with like sites only 2.65 Å apart, 12 neighbours at 2.68–2.80 Å and the next at 3.71", "energy_from_the_grain_eV": -0.057, "k_mesh": [5, 5, 2], "energy_eV": -469556.4105951269, "stress_GPa": [[-0.0837, 0.0194, 0.0842], [0.0194, -1.2097, 0.0672], [0.0842, 0.0672, -2.1015]], "total_site_moment_bohr_magnetons": 0.0, "start_made_by": "relaxation in the learned potential PET-OMat", "start_angstrom": {"symbols": ["Ru", "Ru", "Ru", "Ru", "Ru", "Ru", "Ru", "Ru", "Ru", "Ru", "Ru", "Ru", "Ru", "Ru", "Ru", "Ru", "Ru", "Ru", "Ru", "Ru", "Ru", "Ru", "Ru", "Ru", "Ru", "Ru", "Ru", "Ru", "Ru", "Ru", "Ru", "Ru", "Ru", "Ru", "Ru", "Ru", "Ru", "Ru", "Ru", "Ru", "Ru", "Ru", "Ru", "Ru", "Ru", "Ru", "Ru", "Ru", "Ru", "Ru", "Ru", "Ru", "Ru", "Ru", "Ru", "Ru", "Ru", "Zr", "Ru", "Ru", "Ru", "Ru", "Ru", "Ru", "Ru", "Ru", "Ru", "Ru", "Ru", "Ru", "Ru", "Ru", "Ru", "Ru", "Ru", "Ru", "Ru", "Ru", "Ru", "Ru"], "cell": [[4.682946, 5.046903, 0.0], [-4.682946, 5.046903, 0.0], [0.0, -1.429956, 23.09771]], "positions": [[1.941544, 5.600971, 18.009604], [-1.931856, 3.077993, 18.008564], [-0.403619, -0.153881, 19.078071], [0.41372, 2.369065, 19.078113], [1.95145, 4.17146, 20.25413], [-1.940245, 1.649771, 20.254613], [-0.38603, 3.451734, 21.371349], [0.394224, 0.930129, 21.37322], [-2.724328, 2.711883, 22.521473], [2.74579, 5.234972, 22.515234], [-0.385899, 8.480316, 0.549101], [0.390778, 5.949629, 0.551209], [1.966639, 2.708026, 1.708973], [-1.931294, 5.251727, 1.671891], [-0.379211, 7.031149, 2.853063], [-4.317672, 4.50162, 2.82222], [-2.74428, 6.363318, 4.034075], [2.767475, 3.785151, 4.026425], [-0.335057, 5.657732, 5.144073], [0.350032, 8.157287, 5.138272], [-0.404726, 6.328106, 16.762313], [0.412982, 3.804003, 16.76288], [1.942941, 5.589851, 15.517143], [2.747143, 3.06685, 15.517398], [-0.406166, 4.8791, 14.447606], [0.412232, 2.354755, 14.448303], [1.950406, 4.15527, 13.266952], [-1.944478, 1.631157, 13.266594], [-0.389587, 3.442101, 12.159622], [0.394587, 5.96461, 12.160876], [1.950816, 2.692935, 10.992577], [2.735176, 5.214847, 10.994141], [-0.392072, 1.974535, 9.883134], [0.39571, 4.501083, 9.884713], [1.933234, 6.298123, 8.715663], [2.752956, 3.784791, 8.711333], [-0.415732, 5.584072, 7.62846], [0.39628, 3.06879, 7.62201], [1.954232, 4.862483, 6.384967], [-1.917704, 7.3799, 6.364181], [-2.740754, 5.601785, 18.010857], [2.751665, 3.078225, 18.008403], [-0.403672, 4.892561, 19.08074], [0.412506, 7.416035, 19.078987], [-2.732422, 4.173366, 20.252686], [-1.940302, 6.695368, 20.25899], [4.298729, 3.451458, 21.3772], [0.398468, 5.975254, 21.369752], [1.954706, 2.718305, 22.529575], [-1.946446, 5.244716, 22.525139], [-0.386219, 3.436743, 0.567946], [0.40319, 0.907345, 0.543262], [1.944778, 7.72882, 1.669677], [2.744436, 5.243549, 1.723041], [-0.344573, 1.952529, 2.812522], [0.428998, 4.51946, 2.813433], [1.921589, 6.252917, 4.025814], [-1.923313, 3.788512, 4.070408], [-0.395729, 0.57476, 5.094211], [0.46256, 3.062841, 5.149306], [-0.404855, 1.281148, 16.76324], [-4.269439, 3.804218, 16.762882], [-2.739624, 5.590157, 15.517838], [-1.936168, 3.066495, 15.51744], [-0.405855, -0.167828, 14.44716], [0.412196, 7.401496, 14.447767], [-2.732938, 4.154608, 13.266709], [-1.945478, 6.677986, 13.265785], [-0.389134, 8.488248, 12.160345], [0.39419, 0.918068, 12.159697], [-2.730611, 2.693953, 10.994524], [-1.946729, 5.217467, 10.998402], [-0.392424, 7.026042, 9.884628], [-4.286167, 4.500113, 9.885269], [-2.745094, 6.311671, 8.71083], [-1.932399, 3.779799, 8.710655], [-0.399783, 0.535408, 7.630353], [0.414554, 8.106005, 7.632023], [-2.776694, 4.897233, 6.439856], [-1.929231, 2.319894, 6.451679]]}, "relaxed_by_dft_angstrom": {"symbols": ["Ru", "Ru", "Ru", "Ru", "Ru", "Ru", "Ru", "Ru", "Ru", "Ru", "Ru", "Ru", "Ru", "Ru", "Ru", "Ru", "Ru", "Ru", "Ru", "Ru", "Ru", "Ru", "Ru", "Ru", "Ru", "Ru", "Ru", "Ru", "Ru", "Ru", "Ru", "Ru", "Ru", "Ru", "Ru", "Ru", "Ru", "Ru", "Ru", "Ru", "Ru", "Ru", "Ru", "Ru", "Ru", "Ru", "Ru", "Ru", "Ru", "Ru", "Ru", "Ru", "Ru", "Ru", "Ru", "Ru", "Ru", "Zr", "Ru", "Ru", "Ru", "Ru", "Ru", "Ru", "Ru", "Ru", "Ru", "Ru", "Ru", "Ru", "Ru", "Ru", "Ru", "Ru", "Ru", "Ru", "Ru", "Ru", "Ru", "Ru"], "cell": [[4.682946, 5.046903, 0.0], [-4.682946, 5.046903, 0.0], [0.0, -1.429956, 23.09771]], "positions": [[1.943551, 5.596211, 18.007427], [-1.932237, 3.074368, 18.008348], [-0.404113, -0.15991, 19.076153], [0.413863, 2.364347, 19.077898], [1.95269, 4.164966, 20.251891], [-1.940017, 1.649263, 20.254154], [-0.384918, 3.443565, 21.369061], [0.395906, 0.923064, 21.371659], [-2.722833, 2.703204, 22.519095], [2.750387, 5.228087, 22.512672], [-0.38051, 8.473343, 0.553552], [0.388352, 5.938874, 0.554811], [1.964902, 2.702538, 1.713503], [-1.930485, 5.24288, 1.674887], [-0.37747, 7.030681, 2.856171], [-4.308567, 4.494121, 2.826899], [-2.734138, 6.366167, 4.036882], [2.772584, 3.79097, 4.025449], [-0.344108, 5.648778, 5.136513], [0.34715, 8.147732, 5.143835], [-0.403418, 6.328127, 16.761567], [0.412027, 3.803501, 16.760132], [1.941903, 5.5937, 15.51643], [2.747843, 3.071895, 15.518041], [-0.40655, 4.883813, 14.448898], [0.413042, 2.359559, 14.448189], [1.951057, 4.159313, 13.266376], [-1.945483, 1.63594, 13.266405], [-0.389286, 3.44507, 12.160349], [0.393897, 5.96829, 12.160827], [1.94857, 2.698451, 10.992007], [2.734381, 5.220723, 10.993486], [-0.392184, 1.985435, 9.887875], [0.396395, 4.513211, 9.883866], [1.933849, 6.304678, 8.708454], [2.75106, 3.792161, 8.715089], [-0.411748, 5.598348, 7.628532], [0.383992, 3.080079, 7.627263], [1.951113, 4.862698, 6.382861], [-1.921746, 7.378105, 6.369199], [-2.739592, 5.598276, 18.010502], [2.750723, 3.074106, 18.007619], [-0.404234, 4.889301, 19.082113], [0.414857, 7.409157, 19.080475], [-2.729936, 4.169277, 20.252059], [-1.93839, 6.6875, 20.259892], [4.299013, 3.451183, 21.379347], [0.399389, 5.971981, 21.36907], [1.953878, 2.717174, 22.527951], [-1.944402, 5.248645, 22.529688], [-0.385631, 3.434923, 0.572566], [0.402698, 0.898141, 0.540057], [1.951905, 7.722288, 1.669363], [2.744661, 5.242141, 1.724483], [-0.350573, 1.945072, 2.81644], [0.420225, 4.511376, 2.815974], [1.923305, 6.252622, 4.021001], [-1.935456, 3.773994, 4.062526], [-0.397472, 0.563213, 5.103837], [0.471142, 3.045674, 5.154618], [-0.404367, 1.281485, 16.76315], [-4.269798, 3.804808, 16.760914], [-2.739444, 5.594858, 15.518109], [-1.936276, 3.070667, 15.516476], [-0.406328, -0.163373, 14.44769], [0.411823, 7.406399, 14.447019], [-2.733274, 4.159557, 13.266217], [-1.946148, 6.682243, 13.264578], [-0.388615, 8.491752, 12.160514], [0.393256, 0.923403, 12.158509], [-2.733548, 2.701741, 10.992847], [-1.946574, 5.222942, 10.99781], [-0.393038, 7.037001, 9.88399], [-4.28802, 4.510362, 9.887395], [-2.74722, 6.31801, 8.706429], [-1.932673, 3.788119, 8.707887], [-0.401795, 0.542281, 7.629919], [0.414771, 8.118947, 7.630569], [-2.764187, 4.900586, 6.431434], [-1.936457, 2.319963, 6.44583]]}}, {"cell": "clean Σ7(0001) twist boundary", "k_mesh": [5, 5, 1], "energy_eV": -494812.4085025816, "stress_GPa": [[0.6578, 0.0154, 0.0758], [0.0154, 0.58, 0.4806], [0.0758, 0.4806, -0.583]], "total_site_moment_bohr_magnetons": 0.0, "start_made_by": "relaxation in the learned potential PET-OMat", "start_angstrom": {"symbols": ["Ru", "Ru", "Ru", "Ru", "Ru", "Ru", "Ru", "Ru", "Ru", "Ru", "Ru", "Ru", "Ru", "Ru", "Ru", "Ru", "Ru", "Ru", "Ru", "Ru", "Ru", "Ru", "Ru", "Ru", "Ru", "Ru", "Ru", "Ru", "Ru", "Ru", "Ru", "Ru", "Ru", "Ru", "Ru", "Ru", "Ru", "Ru", "Ru", "Ru", "Ru", "Ru", "Ru", "Ru", "Ru", "Ru", "Ru", "Ru", "Ru", "Ru", "Ru", "Ru", "Ru", "Ru", "Ru", "Ru", "Ru", "Ru", "Ru", "Ru", "Ru", "Ru", "Ru", "Ru", "Ru", "Ru", "Ru", "Ru", "Ru", "Ru", "Ru", "Ru", "Ru", "Ru", "Ru", "Ru", "Ru", "Ru", "Ru", "Ru", "Ru", "Ru", "Ru", "Ru"], "cell": [[6.75925, 2.341473, 0.0], [1.35185, 7.024419, 0.0], [0.225308, 2.809767, 25.827049]], "positions": [[0.902868, 3.211576, 22.634739], [6.273424, 4.771866, 20.570507], [2.272997, 5.568204, 22.641307], [0.995891, 4.755861, 20.528429], [3.634771, 7.895809, 22.659712], [2.262351, 7.191777, 20.583], [4.953037, 10.230827, 22.644286], [3.587868, 9.466134, 20.482817], [4.951775, 5.563034, 22.679891], [3.578474, 4.743721, 20.551294], [6.321469, 7.865378, 22.657082], [4.992962, 7.099325, 20.512741], [7.659033, 10.244788, 22.645814], [6.302421, 9.418321, 20.603267], [0.686711, 0.401295, 1.081702], [7.665914, 11.79725, 24.779835], [2.037118, 2.747386, 1.080806], [0.915997, 4.772589, 24.774962], [3.38613, 5.085299, 1.077103], [2.259016, 7.119687, 24.779676], [4.741876, 7.427949, 1.081066], [3.609691, 9.457248, 24.762253], [4.742724, 2.742212, 1.099537], [3.611227, 4.769961, 24.778631], [6.094287, 5.078427, 1.082655], [4.96678, 7.113478, 24.78574], [7.437415, 7.425723, 1.085965], [6.316775, 9.451075, 24.780367], [2.073836, 7.429092, 5.292091], [7.447708, 8.988986, 3.225661], [2.058842, 2.777042, 5.256673], [0.695641, 1.953935, 3.215358], [3.355308, 5.101786, 5.345286], [2.030174, 4.332796, 3.208727], [4.771797, 7.448068, 5.310386], [3.399852, 6.637977, 3.18046], [4.764372, 2.740607, 5.386003], [3.401707, 1.964692, 3.215275], [6.095573, 5.000514, 5.281654], [4.718445, 4.304192, 3.206577], [7.356886, 7.44464, 5.325313], [6.078654, 6.628881, 3.219114], [1.527866, 5.028132, 16.110754], [6.664718, 7.181141, 18.223745], [4.035603, 4.066397, 16.116173], [2.498455, 3.848061, 18.25843], [7.931295, 10.066205, 16.132493], [6.378504, 9.893301, 18.171444], [3.668701, 6.715937, 16.137154], [2.118374, 6.446765, 18.192878], [6.184978, 5.710265, 16.138042], [4.672639, 5.524188, 18.300774], [3.288831, 9.412189, 16.096887], [0.430285, 2.116533, 18.216664], [5.777623, 8.407314, 16.131516], [4.251338, 8.155354, 18.227038], [1.547048, 5.052375, 11.862162], [6.749485, 7.171768, 13.999498], [4.0543, 4.053639, 11.860983], [2.508498, 3.827598, 13.985798], [7.913766, 10.072383, 11.869683], [6.371462, 9.851587, 13.999765], [3.662779, 6.722991, 11.852136], [2.12053, 6.497933, 13.99763], [6.176185, 5.726581, 11.863688], [4.634583, 5.501326, 14.008517], [1.924368, 2.37216, 11.861516], [0.383234, 2.151433, 13.992624], [5.788143, 8.395804, 11.874574], [4.242523, 8.169536, 14.001038], [1.635983, 5.043784, 7.643166], [6.769664, 7.19568, 9.746989], [4.04586, 4.058929, 7.639888], [2.518893, 3.815795, 9.731402], [7.87046, 10.105978, 7.635613], [5.010824, 2.811502, 9.765272], [3.630803, 6.701983, 7.554616], [2.112703, 6.516207, 9.725546], [6.170389, 5.782035, 7.66414], [4.627182, 5.50647, 9.725727], [1.912656, 2.330351, 7.690208], [0.361871, 2.15711, 9.729363], [5.796156, 8.373907, 7.608014], [4.259148, 8.157594, 9.742872]]}, "relaxed_by_dft_angstrom": {"symbols": ["Ru", "Ru", "Ru", "Ru", "Ru", "Ru", "Ru", "Ru", "Ru", "Ru", "Ru", "Ru", "Ru", "Ru", "Ru", "Ru", "Ru", "Ru", "Ru", "Ru", "Ru", "Ru", "Ru", "Ru", "Ru", "Ru", "Ru", "Ru", "Ru", "Ru", "Ru", "Ru", "Ru", "Ru", "Ru", "Ru", "Ru", "Ru", "Ru", "Ru", "Ru", "Ru", "Ru", "Ru", "Ru", "Ru", "Ru", "Ru", "Ru", "Ru", "Ru", "Ru", "Ru", "Ru", "Ru", "Ru", "Ru", "Ru", "Ru", "Ru", "Ru", "Ru", "Ru", "Ru", "Ru", "Ru", "Ru", "Ru", "Ru", "Ru", "Ru", "Ru", "Ru", "Ru", "Ru", "Ru", "Ru", "Ru", "Ru", "Ru", "Ru", "Ru", "Ru", "Ru"], "cell": [[6.75925, 2.341473, 0.0], [1.35185, 7.024419, 0.0], [0.225308, 2.809767, 25.827049]], "positions": [[0.908792, 3.205476, 22.630252], [6.289533, 4.764894, 20.567296], [2.272858, 5.557547, 22.635755], [0.986373, 4.737231, 20.539075], [3.629604, 7.889319, 22.662644], [2.272736, 7.161603, 20.574546], [4.957556, 10.221301, 22.638516], [3.597254, 9.46409, 20.501941], [4.958827, 5.553173, 22.67764], [3.583399, 4.739599, 20.54551], [6.322589, 7.866634, 22.65319], [4.987436, 7.086538, 20.51908], [7.662405, 10.235023, 22.640287], [6.300674, 9.409823, 20.586335], [0.688528, 0.401273, 1.095444], [7.66629, 11.79822, 24.766783], [2.039298, 2.750667, 1.087625], [0.918363, 4.769259, 24.771678], [3.388663, 5.08893, 1.098839], [2.262864, 7.117142, 24.771539], [4.740085, 7.43395, 1.097937], [3.609862, 9.453592, 24.751876], [4.745325, 2.746498, 1.110454], [3.615456, 4.765013, 24.762643], [6.093595, 5.081548, 1.091955], [4.967098, 7.110065, 24.763826], [7.437149, 7.429977, 1.088748], [6.317033, 9.448626, 24.774463], [2.062757, 7.436791, 5.297872], [7.445714, 8.995305, 3.231039], [2.064392, 2.788939, 5.275507], [0.695929, 1.963811, 3.220875], [3.366294, 5.114991, 5.339251], [2.032436, 4.332841, 3.21257], [4.76922, 7.453279, 5.315918], [3.395908, 6.647746, 3.182224], [4.759841, 2.743291, 5.36512], [3.399234, 1.97564, 3.221279], [6.088373, 5.031912, 5.288662], [4.727035, 4.310366, 3.203161], [7.369325, 7.462649, 5.316503], [6.082201, 6.64078, 3.224191], [1.530126, 5.043136, 16.115482], [6.673588, 7.184978, 18.225622], [4.039669, 4.070057, 16.118487], [2.489797, 3.851593, 18.252466], [7.925754, 10.073951, 16.134712], [6.375124, 9.906801, 18.189666], [3.66809, 6.725406, 16.140739], [2.125283, 6.468551, 18.201953], [6.18271, 5.722132, 16.143165], [4.661313, 5.544233, 18.273199], [3.285354, 9.416169, 16.100107], [0.416734, 2.141605, 18.21412], [5.780229, 8.416187, 16.133762], [4.257736, 8.169572, 18.232619], [1.549224, 5.049625, 11.85374], [6.744457, 7.173854, 14.006943], [4.054473, 4.050647, 11.844917], [2.507241, 3.82872, 14.003605], [7.910844, 10.067573, 11.860994], [6.368734, 9.854477, 14.011397], [3.661501, 6.720672, 11.840802], [2.120823, 6.497823, 14.005657], [6.172593, 5.725614, 11.855891], [4.633011, 5.502563, 14.019895], [1.923936, 2.368489, 11.849815], [0.383732, 2.155296, 13.99988], [5.786143, 8.393932, 11.855855], [4.23963, 8.171379, 14.016644], [1.622238, 5.03875, 7.640122], [6.764555, 7.179211, 9.741753], [4.036976, 4.044691, 7.632622], [2.513121, 3.805672, 9.728886], [7.878681, 10.081303, 7.640669], [5.010843, 2.807336, 9.762901], [3.637635, 6.68282, 7.584277], [2.112224, 6.502581, 9.719521], [6.159208, 5.759993, 7.656279], [4.624528, 5.495915, 9.721134], [1.912095, 2.314523, 7.671173], [0.364678, 2.149043, 9.725783], [5.803502, 8.370088, 7.613211], [4.252063, 8.153317, 9.739669]]}}, {"cell": "Σ7(0001) twist boundary with one Zr", "site": "in place of one Ru, with the grains slid, 13 neighbours at 2.51–3.34 Å and the next at 3.76", "energy_from_the_grain_eV": -0.617, "k_mesh": [5, 5, 1], "energy_eV": -493117.7601275094, "stress_GPa": [[-1.0634, -0.1024, 0.0735], [-0.1024, -1.1405, 0.0859], [0.0735, 0.0859, -2.6721]], "total_site_moment_bohr_magnetons": 0.0, "start_made_by": "relaxation in the learned potential PET-OMat", "start_angstrom": {"symbols": ["Ru", "Ru", "Ru", "Ru", "Ru", "Ru", "Ru", "Ru", "Ru", "Ru", "Ru", "Ru", "Ru", "Ru", "Ru", "Ru", "Ru", "Ru", "Ru", "Ru", "Ru", "Ru", "Ru", "Ru", "Ru", "Ru", "Ru", "Ru", "Ru", "Ru", "Ru", "Ru", "Ru", "Ru", "Ru", "Ru", "Ru", "Ru", "Ru", "Ru", "Ru", "Ru", "Ru", "Ru", "Ru", "Ru", "Ru", "Ru", "Ru", "Ru", "Ru", "Ru", "Ru", "Ru", "Ru", "Ru", "Ru", "Ru", "Ru", "Ru", "Ru", "Ru", "Ru", "Ru", "Ru", "Ru", "Ru", "Ru", "Ru", "Ru", "Ru", "Ru", "Ru", "Ru", "Ru", "Ru", "Ru", "Ru", "Ru", "Ru", "Ru", "Ru", "Zr", "Ru"], "cell": [[6.75925, 2.341473, 0.0], [1.35185, 7.024419, 0.0], [0.225308, 2.809767, 25.827049]], "positions": [[1.267838, 3.458638, 22.634931], [6.647413, 5.118153, 20.559535], [2.581212, 5.81172, 22.648223], [1.220954, 4.979357, 20.482703], [3.935607, 8.138838, 22.681592], [2.586518, 7.347281, 20.521574], [5.31359, 10.461847, 22.63762], [4.000917, 9.67589, 20.569566], [5.293524, 5.810565, 22.642948], [3.907272, 4.997806, 20.600947], [6.661316, 8.14822, 22.635747], [5.301635, 7.35273, 20.567144], [8.030271, 10.502317, 22.649729], [6.718597, 9.700487, 20.564936], [1.017453, 0.662239, 1.073849], [8.002304, 12.062074, 24.753712], [2.375019, 3.00617, 1.08607], [1.249954, 5.02436, 24.751554], [3.729821, 5.333376, 1.101762], [2.601086, 7.366813, 24.77179], [5.076346, 7.686406, 1.083348], [3.952838, 9.70694, 24.762907], [5.076073, 3.005319, 1.085808], [3.950585, 5.021097, 24.75772], [6.435958, 5.341267, 1.076968], [5.304482, 7.368169, 24.74881], [7.780611, 7.691495, 1.06991], [6.65968, 9.711086, 24.766263], [2.356911, 7.689976, 5.363301], [7.783113, 9.275261, 3.190369], [2.426608, 3.032442, 5.355554], [1.039504, 2.21446, 3.190914], [3.741493, 5.301049, 5.312898], [2.371142, 4.56529, 3.218886], [5.014757, 7.592064, 5.171927], [3.680631, 6.899108, 3.144214], [5.033236, 3.035761, 5.296195], [3.715586, 2.237101, 3.206248], [6.471378, 5.384651, 5.274252], [5.096825, 4.566508, 3.204177], [7.759164, 7.748284, 5.26031], [6.45182, 6.909051, 3.188139], [1.200127, 4.814713, 16.117491], [6.45083, 6.883072, 18.269226], [3.711092, 3.803373, 16.150597], [2.162093, 3.601075, 18.216281], [7.558516, 9.798381, 16.15323], [5.943509, 9.590651, 18.228691], [3.328073, 6.487223, 16.151073], [1.802768, 6.28971, 18.247413], [5.868755, 5.469849, 16.149032], [4.3171, 5.289741, 18.160408], [2.944406, 9.146425, 16.160401], [0.067111, 1.829408, 18.243165], [5.459857, 8.123717, 16.142681], [3.913382, 7.948583, 18.323471], [1.221185, 4.788232, 11.888687], [6.414723, 6.913279, 14.019087], [3.717055, 3.796695, 11.894505], [2.172664, 3.564598, 14.039855], [7.587567, 9.800886, 11.892425], [6.026282, 9.586816, 14.033305], [3.322115, 6.464689, 11.884908], [1.786121, 6.243772, 14.026853], [5.8332, 5.458454, 11.902124], [4.299704, 5.245895, 14.034183], [1.58653, 2.117192, 11.889471], [0.049236, 1.889228, 14.03661], [5.455313, 8.135961, 11.855192], [3.909562, 7.918989, 14.04932], [1.261526, 4.745948, 7.677588], [6.432984, 6.876422, 9.78847], [3.69466, 3.870073, 7.597796], [2.200919, 3.531993, 9.782648], [7.702007, 9.832578, 7.631911], [4.691218, 2.594844, 9.809558], [3.309945, 6.486075, 7.631169], [1.779972, 6.220884, 9.727163], [5.801025, 5.413193, 7.700859], [4.277197, 5.248853, 9.781415], [1.50286, 2.114427, 7.599609], [0.042114, 1.888408, 9.768471], [5.524914, 8.245212, 7.551215], [3.879294, 7.920243, 9.789737]]}, "relaxed_by_dft_angstrom": {"symbols": ["Ru", "Ru", "Ru", "Ru", "Ru", "Ru", "Ru", "Ru", "Ru", "Ru", "Ru", "Ru", "Ru", "Ru", "Ru", "Ru", "Ru", "Ru", "Ru", "Ru", "Ru", "Ru", "Ru", "Ru", "Ru", "Ru", "Ru", "Ru", "Ru", "Ru", "Ru", "Ru", "Ru", "Ru", "Ru", "Ru", "Ru", "Ru", "Ru", "Ru", "Ru", "Ru", "Ru", "Ru", "Ru", "Ru", "Ru", "Ru", "Ru", "Ru", "Ru", "Ru", "Ru", "Ru", "Ru", "Ru", "Ru", "Ru", "Ru", "Ru", "Ru", "Ru", "Ru", "Ru", "Ru", "Ru", "Ru", "Ru", "Ru", "Ru", "Ru", "Ru", "Ru", "Ru", "Ru", "Ru", "Ru", "Ru", "Ru", "Ru", "Ru", "Ru", "Zr", "Ru"], "cell": [[6.75925, 2.341473, 0.0], [1.35185, 7.024419, 0.0], [0.225308, 2.809767, 25.827049]], "positions": [[1.240688, 3.45296, 22.638066], [6.623791, 5.096541, 20.558261], [2.573298, 5.805128, 22.647652], [1.213441, 4.990286, 20.497153], [3.933375, 8.134405, 22.67887], [2.569873, 7.368149, 20.535696], [5.294235, 10.462972, 22.637445], [3.956523, 9.670369, 20.549965], [5.272025, 5.803428, 22.638013], [3.882284, 4.986607, 20.589464], [6.647228, 8.134424, 22.629825], [5.292149, 7.344611, 20.549007], [8.00636, 10.494596, 22.647317], [6.699734, 9.684353, 20.57397], [1.00093, 0.654626, 1.076753], [7.989469, 12.050787, 24.757827], [2.359194, 2.994365, 1.089963], [1.233356, 5.015091, 24.745508], [3.714637, 5.318132, 1.086724], [2.587204, 7.356205, 24.760774], [5.061433, 7.670755, 1.06851], [3.937555, 9.699306, 24.753239], [5.062498, 2.989108, 1.082986], [3.933134, 5.017663, 24.76623], [6.425811, 5.325398, 1.074761], [5.291676, 7.362589, 24.754443], [7.770054, 7.678924, 1.075275], [6.650475, 9.701779, 24.771632], [2.358215, 7.673629, 5.34492], [7.772054, 9.250217, 3.192369], [2.408641, 3.005509, 5.330592], [1.024162, 2.19807, 3.190521], [3.712069, 5.280485, 5.317039], [2.356965, 4.557097, 3.212241], [5.002452, 7.585627, 5.169971], [3.681659, 6.882004, 3.138338], [5.035769, 3.031237, 5.31135], [3.707629, 2.215838, 3.207539], [6.441452, 5.332484, 5.274816], [5.068239, 4.549435, 3.202124], [7.73768, 7.713293, 5.288842], [6.432406, 6.88733, 3.187264], [1.216808, 4.81085, 16.115571], [6.456289, 6.904156, 18.262727], [3.726153, 3.817776, 16.152754], [2.191548, 3.609845, 18.230426], [7.583029, 9.808364, 16.156591], [5.976117, 9.592608, 18.217328], [3.346668, 6.488973, 16.157297], [1.80242, 6.27849, 18.242599], [5.879048, 5.472699, 16.153947], [4.348634, 5.297887, 18.211362], [2.965664, 9.159295, 16.162735], [0.104202, 1.836934, 18.234606], [5.470257, 8.136508, 16.135789], [3.9144, 7.942351, 18.301022], [1.230664, 4.800174, 11.885098], [6.434033, 6.922991, 14.028787], [3.730516, 3.812215, 11.897409], [2.184308, 3.577899, 14.029208], [7.606117, 9.815334, 11.898232], [6.039846, 9.598884, 14.033124], [3.337376, 6.476468, 11.884821], [1.800899, 6.253126, 14.02989], [5.841442, 5.469145, 11.91117], [4.313023, 5.25925, 14.029188], [1.599383, 2.13474, 11.887725], [0.06408, 1.897533, 14.035956], [5.467612, 8.149881, 11.861891], [3.92234, 7.927699, 14.044253], [1.289525, 4.76547, 7.673987], [6.447808, 6.902125, 9.80072], [3.718821, 3.893825, 7.608899], [2.215935, 3.557071, 9.781371], [7.704833, 9.874879, 7.632976], [4.70242, 2.598251, 9.805858], [3.307138, 6.498502, 7.605199], [1.791474, 6.242893, 9.736484], [5.840882, 5.445523, 7.704717], [4.296699, 5.267639, 9.774794], [1.526835, 2.128729, 7.641685], [0.049076, 1.904911, 9.776617], [5.521993, 8.245196, 7.532423], [3.902413, 7.928527, 9.791847]]}}, {"cell": "Σ7(0001) twist boundary with one Zr", "site": "in place of one Ru, 0.1 Å from site 4, 13 neighbours at 2.63–3.23 Å and the next at 3.80", "energy_from_the_grain_eV": -0.609, "k_mesh": [5, 5, 1], "energy_eV": -493117.750788995, "stress_GPa": [[-1.1504, -0.1594, 0.1962], [-0.1594, -1.1296, 0.3892], [0.1962, 0.3892, -2.7236]], "total_site_moment_bohr_magnetons": 0.0, "start_made_by": "relaxation in the learned potential PET-OMat", "start_angstrom": {"symbols": ["Ru", "Ru", "Ru", "Ru", "Ru", "Ru", "Ru", "Ru", "Ru", "Zr", "Ru", "Ru", "Ru", "Ru", "Ru", "Ru", "Ru", "Ru", "Ru", "Ru", "Ru", "Ru", "Ru", "Ru", "Ru", "Ru", "Ru", "Ru", "Ru", "Ru", "Ru", "Ru", "Ru", "Ru", "Ru", "Ru", "Ru", "Ru", "Ru", "Ru", "Ru", "Ru", "Ru", "Ru", "Ru", "Ru", "Ru", "Ru", "Ru", "Ru", "Ru", "Ru", "Ru", "Ru", "Ru", "Ru", "Ru", "Ru", "Ru", "Ru", "Ru", "Ru", "Ru", "Ru", "Ru", "Ru", "Ru", "Ru", "Ru", "Ru", "Ru", "Ru", "Ru", "Ru", "Ru", "Ru", "Ru", "Ru", "Ru", "Ru", "Ru", "Ru", "Ru", "Ru"], "cell": [[6.75925, 2.341473, 0.0], [1.35185, 7.024419, 0.0], [0.225308, 2.809767, 25.827049]], "positions": [[0.947559, 3.210297, 22.661724], [6.360085, 4.774366, 20.601888], [2.263975, 5.562481, 22.715111], [0.929112, 4.74511, 20.577685], [3.638602, 7.872127, 22.673554], [2.265226, 7.210602, 20.576758], [4.977758, 10.19008, 22.699935], [3.573982, 9.410538, 20.500962], [4.986135, 5.563392, 22.726357], [3.632373, 4.751413, 20.432712], [6.334208, 7.863073, 22.703576], [5.035526, 7.146307, 20.517572], [7.668656, 10.242644, 22.670478], [6.373123, 9.36971, 20.612856], [0.702106, 0.395707, 1.121824], [7.686528, 11.794789, 24.802694], [2.053187, 2.745079, 1.113242], [0.925591, 4.758022, 24.819165], [3.398702, 5.079983, 1.12562], [2.274574, 7.121611, 24.806936], [4.750918, 7.43088, 1.123437], [3.617736, 9.438151, 24.794155], [4.754135, 2.739729, 1.135257], [3.629245, 4.758719, 24.777468], [6.103984, 5.075912, 1.12365], [4.975093, 7.110278, 24.806164], [7.445881, 7.426671, 1.114654], [6.335144, 9.44355, 24.817118], [2.070393, 7.430622, 5.313027], [7.455064, 8.990313, 3.250366], [2.077141, 2.783641, 5.291031], [0.707699, 1.958234, 3.241511], [3.374032, 5.111564, 5.350741], [2.041044, 4.327176, 3.234077], [4.777804, 7.445622, 5.331646], [3.406591, 6.642498, 3.203327], [4.769152, 2.740509, 5.379788], [3.409965, 1.969042, 3.240135], [6.099219, 5.022107, 5.305948], [4.736764, 4.304039, 3.225902], [7.377167, 7.457755, 5.329629], [6.091476, 6.634658, 3.244484], [1.518468, 5.062226, 16.082678], [6.693411, 7.180571, 18.203741], [4.031741, 4.06524, 16.102746], [2.432559, 3.818122, 18.168659], [7.909084, 10.073667, 16.12883], [6.349888, 9.908187, 18.211312], [3.6482, 6.741638, 16.116905], [2.116149, 6.46261, 18.202686], [6.188456, 5.722905, 16.105624], [4.697947, 5.574337, 18.146887], [3.276911, 9.409537, 16.070297], [0.414732, 2.136352, 18.210023], [5.775764, 8.425023, 16.122372], [4.251969, 8.164421, 18.223455], [1.539658, 5.056611, 11.844983], [6.734279, 7.183087, 13.991371], [4.04556, 4.056514, 11.838224], [2.498296, 3.83536, 13.987249], [7.900628, 10.074185, 11.852415], [6.358822, 9.860021, 14.000595], [3.652252, 6.727898, 11.832973], [2.110158, 6.506357, 13.988968], [6.16309, 5.732773, 11.847813], [4.621567, 5.507985, 14.003319], [1.913974, 2.375005, 11.843068], [0.371747, 2.156914, 13.987865], [5.776844, 8.401632, 11.84644], [4.233078, 8.178157, 14.00356], [1.616617, 5.04681, 7.645671], [6.756519, 7.185968, 9.739145], [4.029983, 4.048427, 7.638724], [2.504444, 3.812149, 9.728156], [7.87082, 10.089052, 7.642683], [5.002816, 2.814387, 9.76064], [3.631283, 6.689775, 7.590081], [2.103662, 6.510548, 9.719261], [6.147469, 5.770853, 7.658021], [4.615505, 5.502236, 9.720831], [1.902345, 2.32103, 7.67567], [0.354465, 2.156689, 9.725135], [5.794807, 8.376759, 7.620878], [4.242556, 8.160267, 9.737929]]}, "relaxed_by_dft_angstrom": {"symbols": ["Ru", "Ru", "Ru", "Ru", "Ru", "Ru", "Ru", "Ru", "Ru", "Zr", "Ru", "Ru", "Ru", "Ru", "Ru", "Ru", "Ru", "Ru", "Ru", "Ru", "Ru", "Ru", "Ru", "Ru", "Ru", "Ru", "Ru", "Ru", "Ru", "Ru", "Ru", "Ru", "Ru", "Ru", "Ru", "Ru", "Ru", "Ru", "Ru", "Ru", "Ru", "Ru", "Ru", "Ru", "Ru", "Ru", "Ru", "Ru", "Ru", "Ru", "Ru", "Ru", "Ru", "Ru", "Ru", "Ru", "Ru", "Ru", "Ru", "Ru", "Ru", "Ru", "Ru", "Ru", "Ru", "Ru", "Ru", "Ru", "Ru", "Ru", "Ru", "Ru", "Ru", "Ru", "Ru", "Ru", "Ru", "Ru", "Ru", "Ru", "Ru", "Ru", "Ru", "Ru"], "cell": [[6.75925, 2.341473, 0.0], [1.35185, 7.024419, 0.0], [0.225308, 2.809767, 25.827049]], "positions": [[0.943703, 3.214019, 22.655713], [6.351153, 4.770986, 20.581854], [2.265003, 5.565786, 22.713521], [0.916297, 4.754413, 20.571129], [3.638568, 7.87938, 22.673391], [2.261513, 7.210725, 20.59234], [4.972779, 10.20327, 22.705076], [3.566501, 9.4108, 20.486124], [4.98098, 5.566119, 22.724184], [3.622701, 4.745597, 20.434884], [6.331215, 7.865107, 22.712581], [5.03379, 7.148017, 20.517445], [7.666415, 10.250721, 22.672299], [6.359203, 9.38115, 20.625982], [0.705519, 0.398321, 1.112801], [7.687227, 11.799208, 24.799492], [2.053358, 2.750238, 1.117711], [0.925124, 4.760574, 24.821191], [3.400631, 5.083752, 1.118821], [2.274737, 7.122297, 24.80652], [4.755432, 7.431912, 1.122631], [3.61618, 9.442813, 24.794213], [4.760558, 2.743342, 1.134519], [3.627412, 4.763514, 24.776013], [6.107773, 5.079956, 1.125407], [4.970634, 7.115942, 24.812891], [7.450094, 7.431579, 1.110254], [6.336597, 9.44703, 24.818253], [2.078981, 7.434913, 5.314084], [7.462872, 8.994635, 3.25054], [2.090826, 2.792578, 5.296785], [0.716081, 1.961581, 3.24568], [3.385523, 5.114971, 5.348156], [2.045635, 4.332613, 3.235284], [4.78602, 7.449477, 5.334333], [3.410852, 6.645187, 3.202976], [4.780974, 2.744979, 5.383377], [3.414841, 1.972013, 3.230767], [6.109864, 5.025584, 5.301841], [4.741801, 4.30727, 3.229821], [7.383918, 7.463539, 5.328583], [6.098302, 6.63816, 3.247085], [1.520276, 5.063014, 16.082776], [6.695926, 7.172618, 18.206264], [4.036963, 4.060746, 16.111374], [2.432687, 3.812404, 18.173628], [7.91105, 10.070477, 16.125479], [6.361609, 9.884359, 18.208361], [3.646356, 6.733441, 16.116268], [2.116909, 6.457128, 18.210599], [6.186207, 5.715955, 16.102574], [4.698461, 5.570723, 18.175584], [3.27887, 9.411478, 16.069294], [0.421336, 2.13264, 18.2057], [5.77436, 8.415099, 16.119236], [4.251531, 8.158887, 18.21417], [1.537507, 5.054925, 11.846988], [6.735451, 7.181121, 13.990765], [4.042788, 4.053087, 11.842921], [2.498619, 3.832928, 13.986064], [7.898319, 10.071983, 11.851504], [6.359147, 9.859749, 13.998521], [3.650659, 6.72626, 11.833168], [2.110178, 6.505435, 13.990112], [6.161464, 5.73051, 11.84726], [4.620973, 5.505782, 14.004688], [1.91113, 2.371446, 11.842574], [0.370853, 2.15584, 13.984397], [5.775468, 8.397678, 11.846128], [4.232433, 8.175413, 14.000679], [1.612232, 5.043421, 7.64426], [6.753846, 7.184339, 9.736386], [4.024763, 4.044685, 7.640034], [2.499496, 3.808325, 9.725591], [7.865374, 10.082477, 7.642261], [4.997783, 2.813732, 9.760556], [3.628963, 6.687719, 7.587898], [2.100459, 6.507547, 9.719248], [6.138067, 5.769117, 7.658726], [4.610585, 5.499599, 9.721681], [1.89325, 2.310207, 7.67254], [0.349708, 2.154036, 9.723768], [5.791393, 8.372189, 7.618358], [4.240145, 8.158699, 9.737106]]}}, {"cell": "Σ7(0001) twist boundary with one Zr", "site": "in place of one Ru, 0.2 Å from site 9, 13 neighbours at 2.51–3.34 Å and the next at 3.72", "energy_from_the_grain_eV": -0.565, "k_mesh": [5, 5, 1], "energy_eV": -493117.71034861216, "stress_GPa": [[-1.1905, 0.099, -0.1127], [0.099, -1.0563, 0.5158], [-0.1127, 0.5158, -2.5976]], "total_site_moment_bohr_magnetons": 0.0, "start_made_by": "relaxation in the learned potential PET-OMat", "start_angstrom": {"symbols": ["Ru", "Ru", "Ru", "Zr", "Ru", "Ru", "Ru", "Ru", "Ru", "Ru", "Ru", "Ru", "Ru", "Ru", "Ru", "Ru", "Ru", "Ru", "Ru", "Ru", "Ru", "Ru", "Ru", "Ru", "Ru", "Ru", "Ru", "Ru", "Ru", "Ru", "Ru", "Ru", "Ru", "Ru", "Ru", "Ru", "Ru", "Ru", "Ru", "Ru", "Ru", "Ru", "Ru", "Ru", "Ru", "Ru", "Ru", "Ru", "Ru", "Ru", "Ru", "Ru", "Ru", "Ru", "Ru", "Ru", "Ru", "Ru", "Ru", "Ru", "Ru", "Ru", "Ru", "Ru", "Ru", "Ru", "Ru", "Ru", "Ru", "Ru", "Ru", "Ru", "Ru", "Ru", "Ru", "Ru", "Ru", "Ru", "Ru", "Ru", "Ru", "Ru", "Ru", "Ru"], "cell": [[6.75925, 2.341473, 0.0], [1.35185, 7.024419, 0.0], [0.225308, 2.809767, 25.827049]], "positions": [[0.753034, 3.139389, 22.71346], [6.109871, 4.66845, 20.554061], [2.140587, 5.53642, 22.692311], [0.848913, 4.700863, 20.469117], [3.473227, 7.861276, 22.684711], [2.129302, 7.191471, 20.577861], [4.789743, 10.217959, 22.668224], [3.527274, 9.360407, 20.496035], [4.839882, 5.522745, 22.706356], [3.529723, 4.743555, 20.547976], [6.142644, 7.855535, 22.711778], [4.801555, 7.064988, 20.541028], [7.498715, 10.183513, 22.669104], [6.104851, 9.410078, 20.599659], [0.540077, 0.371328, 1.120382], [7.512211, 11.757409, 24.804572], [1.882914, 2.715849, 1.111294], [0.767009, 4.739703, 24.785406], [3.237788, 5.058753, 1.125213], [2.109451, 7.089526, 24.808962], [4.589647, 7.407439, 1.126893], [3.470703, 9.419715, 24.796352], [4.59883, 2.715332, 1.127806], [3.475309, 4.736652, 24.80223], [5.944711, 5.051433, 1.112962], [4.808328, 7.075847, 24.80032], [7.287938, 7.394439, 1.119942], [6.15999, 9.427508, 24.809687], [1.917272, 7.372397, 5.301705], [7.297537, 8.954492, 3.250466], [1.868619, 2.755484, 5.288064], [0.528071, 1.929443, 3.242751], [3.233995, 5.089497, 5.355857], [1.887642, 4.297932, 3.226322], [4.64741, 7.45884, 5.329871], [3.257212, 6.614675, 3.213543], [4.598527, 2.695308, 5.318802], [3.241845, 1.955932, 3.24312], [5.919504, 5.016259, 5.320297], [4.581359, 4.282164, 3.205578], [7.244913, 7.414384, 5.378157], [5.942049, 6.609945, 3.248438], [1.702363, 5.081646, 16.103637], [6.800345, 7.227476, 18.083261], [4.206128, 4.09614, 16.109481], [2.656707, 3.853387, 18.191788], [8.09323, 10.112937, 16.134651], [6.554707, 9.947344, 18.200907], [3.826606, 6.767286, 16.119082], [2.31102, 6.474047, 18.206856], [6.323677, 5.73024, 16.099811], [4.781492, 5.54378, 18.279886], [3.422033, 9.435179, 16.0826], [0.540503, 2.206721, 18.259257], [5.928857, 8.47776, 16.085929], [4.421671, 8.24001, 18.209782], [1.701817, 5.083079, 11.850118], [6.901169, 7.206851, 13.994811], [4.207778, 4.084523, 11.831098], [2.661839, 3.859141, 13.995477], [8.062053, 10.102156, 11.850584], [6.527957, 9.891683, 13.997821], [3.811417, 6.751519, 11.838501], [2.275531, 6.532133, 13.993593], [6.324808, 5.756154, 11.849377], [4.779196, 5.533281, 14.007127], [2.080214, 2.403152, 11.841572], [0.535552, 2.186624, 13.984852], [5.938663, 8.429108, 11.850521], [4.3891, 8.207577, 13.995967], [1.739189, 5.076465, 7.638934], [6.909524, 7.207903, 9.758145], [4.204486, 4.094604, 7.585698], [2.667063, 3.851511, 9.726377], [8.019733, 10.134275, 7.671054], [5.152237, 2.838359, 9.747846], [3.768158, 6.682179, 7.632469], [2.25507, 6.529538, 9.718676], [6.345522, 5.769365, 7.656621], [4.783435, 5.528671, 9.715263], [2.100725, 2.36773, 7.678095], [0.533066, 2.18949, 9.726677], [5.941145, 8.396429, 7.609369], [4.405174, 8.179524, 9.741917]]}, "relaxed_by_dft_angstrom": {"symbols": ["Ru", "Ru", "Ru", "Zr", "Ru", "Ru", "Ru", "Ru", "Ru", "Ru", "Ru", "Ru", "Ru", "Ru", "Ru", "Ru", "Ru", "Ru", "Ru", "Ru", "Ru", "Ru", "Ru", "Ru", "Ru", "Ru", "Ru", "Ru", "Ru", "Ru", "Ru", "Ru", "Ru", "Ru", "Ru", "Ru", "Ru", "Ru", "Ru", "Ru", "Ru", "Ru", "Ru", "Ru", "Ru", "Ru", "Ru", "Ru", "Ru", "Ru", "Ru", "Ru", "Ru", "Ru", "Ru", "Ru", "Ru", "Ru", "Ru", "Ru", "Ru", "Ru", "Ru", "Ru", "Ru", "Ru", "Ru", "Ru", "Ru", "Ru", "Ru", "Ru", "Ru", "Ru", "Ru", "Ru", "Ru", "Ru", "Ru", "Ru", "Ru", "Ru", "Ru", "Ru"], "cell": [[6.75925, 2.341473, 0.0], [1.35185, 7.024419, 0.0], [0.225308, 2.809767, 25.827049]], "positions": [[0.76096, 3.148529, 22.709442], [6.106811, 4.668058, 20.564082], [2.142439, 5.53582, 22.692428], [0.872041, 4.699839, 20.448841], [3.48549, 7.858512, 22.692015], [2.139671, 7.192843, 20.586965], [4.796237, 10.215326, 22.665596], [3.525707, 9.339965, 20.506363], [4.838783, 5.521745, 22.704496], [3.544706, 4.729213, 20.543857], [6.157569, 7.848461, 22.711899], [4.818984, 7.066843, 20.525165], [7.509422, 10.185775, 22.670128], [6.126046, 9.421189, 20.600273], [0.542493, 0.368759, 1.11802], [7.518452, 11.754777, 24.802364], [1.888612, 2.719053, 1.10929], [0.773038, 4.738213, 24.781314], [3.240446, 5.059477, 1.123043], [2.111901, 7.09324, 24.811869], [4.59493, 7.406326, 1.11239], [3.478196, 9.418247, 24.797477], [4.603351, 2.713722, 1.125822], [3.481017, 4.734695, 24.805087], [5.94412, 5.05562, 1.110533], [4.811591, 7.069772, 24.805671], [7.290358, 7.394536, 1.118601], [6.167935, 9.427621, 24.801906], [1.918565, 7.383248, 5.305744], [7.301198, 8.956427, 3.252135], [1.872654, 2.759839, 5.290455], [0.537029, 1.931025, 3.230041], [3.237028, 5.089874, 5.354238], [1.889548, 4.300243, 3.225952], [4.647303, 7.450788, 5.327922], [3.258294, 6.616875, 3.216015], [4.604005, 2.703046, 5.345269], [3.246906, 1.953201, 3.243444], [5.934036, 5.020843, 5.307208], [4.579258, 4.28286, 3.210386], [7.241446, 7.424398, 5.356942], [5.940444, 6.614979, 3.24721], [1.684345, 5.080071, 16.11537], [6.760582, 7.2319, 18.103401], [4.190963, 4.099197, 16.10799], [2.655026, 3.856366, 18.205218], [8.081603, 10.111949, 16.138502], [6.537292, 9.949019, 18.194232], [3.819626, 6.765801, 16.119733], [2.294873, 6.49462, 18.20191], [6.320104, 5.731059, 16.102719], [4.780093, 5.5323, 18.27452], [3.414293, 9.439246, 16.083016], [0.542899, 2.196675, 18.25721], [5.925463, 8.473424, 16.08376], [4.400748, 8.243761, 18.211201], [1.69775, 5.080595, 11.851321], [6.896028, 7.20664, 13.998216], [4.203882, 4.084771, 11.837748], [2.65543, 3.860189, 13.996566], [8.059846, 10.100635, 11.855505], [6.524085, 9.895011, 13.993515], [3.809387, 6.749938, 11.840434], [2.268673, 6.532887, 13.990823], [6.321726, 5.757426, 11.844781], [4.772721, 5.533314, 14.006131], [2.077677, 2.402512, 11.845092], [0.529974, 2.187429, 13.98576], [5.93712, 8.42758, 11.855198], [4.383102, 8.208879, 13.99599], [1.745691, 5.075294, 7.635042], [6.911022, 7.210847, 9.758433], [4.197269, 4.096751, 7.61276], [2.666083, 3.845553, 9.721198], [8.016688, 10.124497, 7.660889], [5.153396, 2.836138, 9.749748], [3.772055, 6.684153, 7.614563], [2.255359, 6.532614, 9.718908], [6.335524, 5.769115, 7.66266], [4.780108, 5.528253, 9.718383], [2.098702, 2.365295, 7.674487], [0.529966, 2.184693, 9.726803], [5.939981, 8.389556, 7.610746], [4.40497, 8.181529, 9.74378]]}}], "run_times": ["r²SCAN lattice constants in the DFT code (2 atoms): 54 s on 16 vCPUs (Intel Xeon).", "r²SCAN equation of state in the DFT code (2 atoms): 19 s on 16 vCPUs (AMD EPYC).", "vibrations with the learned potential PET-OMat (96 atoms): 56 s on 16 vCPUs (AMD EPYC).", "search for sites, and vibrations, with the learned potential PET-OMat, 4 runs (80 to 96 atoms): 66 to 200 s each on 16 vCPUs (AMD EPYC, Intel Xeon).", "r²SCAN relaxation, 14 runs (80 to 96 atoms): 39 to 528 s each on 16 vCPUs (AMD EPYC, Intel Xeon).", "search for the boundary's structure with the learned potential PET-OMat, 3 runs (80 to 88 atoms): 65 to 67 s each on 16 vCPUs (AMD EPYC)."]}